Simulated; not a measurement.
{"material": "Ni₂Si on BeTe(001)", "family": "semiconductors under one contact", "design": {"semiconductor": "BeTe", "face": "(001)", "contact": "Ni2Si"}, "name": "Ni₂Si on BeTe(001)", "semiconductor": "BeTe", "semiconductor_face": "(001)", "contact": "Ni2Si", "contact_structure": "Co₂Si type", "contact_space_group": "Pnma", "spin": "none, so any magnetic order is left out", "terminating_element": null, "segregated_element": null, "method": "Periodic cells of alternating semiconductor and contact, each with two interfaces and its own orientation of the contact, which takes the strain. The learned potential PET-MAD chose each cell's endings and arrangement. Our DFT code then relaxed all but the semiconductor's middle in r²SCAN (PAW, 480 eV). A barrier joins r²SCAN's Fermi level to the bulk's HSE06 band edges through the electrostatic potential in that middle, with spin–orbit coupling in the valence edge. It and the interface energy are means of the cell's two interfaces. The interface energy is against the bulk semiconductor and the strained contact, whose strain energy is the learned potential's, at the chemical potentials given, which are in the middle of any range that is left free, and against the pure element for any added atoms. That with no reservoir has each cell at the potentials that favour it least, of those that the two crystals allow. A relaxation has settled once its forces are under 0.12 eV/Å and the next step promises under 0.03 eV, or once they are under 0.35 eV/Å and two steps have gained under 0.03 eV.", "check_against_measurements": {"summary": "The calculated electron barriers were compared with 84 published values, for cleanly laid metals and a few silicides on 16 semiconductors, and their difference between two semiconductors under one contact was 0.42 eV off (root mean square), or 0.38 eV without two partly finished cases. Diamond, SiC, GaN and ZnO were then set aside, as their barriers had been 0.6 to 1.2 eV off in separate checks of changing the contact, and on the other eleven it was 0.30 eV off, against 0.58 eV for predicting none, with barriers that were 0.16 eV too low on average, and nearly 0.4 eV on ZnS, ZnTe and CdTe. The difference between two contacts on one III–V crystal was worse than predicting none, and so was that between two nitrides or other such compounds on Si or Ge. On Ge, counting a later comparison, six of the seven contacts that were calculated under 0.35 eV measure 0.49 to 0.60. The ordered alloys, InAs, GaSb, AlSb, AlP, BP, BAs, BeTe, CdSe, the polar faces of CdS, compound contacts on any of these but Si and Ge, hole barriers, interface energies and the effect of changing the face are unchecked.", "properties": {"electron barrier": {"bar": "missed, with an error in a change of 0.42 eV, against a bar of 0.40 and 1.50 for predicting no change, once two partly finished cases are counted", "least_change_taken_as_resolved": "0.45 eV"}}, "failed": {"a barrier's change between two contacts on one III–V crystal": "an error in a change of 0.22 eV, against a bar of 0.40 and 0.17 for predicting no change", "a barrier's change between two nitrides or other such compounds on Si or Ge": "an error in a change of 0.36 eV, against a bar of 0.40 and 0.26 for predicting no change"}}, "notes": ["every interface is clean and at 0 K; the search lets the outer 3 to 4 Å of each crystal mix, which for a reactive metal can take up most or all of the contact, as that may be only 11 Å thick", "the search is short and can miss the lowest arrangement, and the barriers have no image lowering or band bending", "the k-mesh is shifted to leave out the zone's centre, so states at a band's very edge aren't sampled; a negative barrier means that the Fermi level lies in the band, and its size is rough", "VASP supplied the band edges' small steps from the k-mesh to the true extrema, and the spin–orbit shift"], "caution": "Some of these results are doubtful; see the notes after them.", "electron_barrier_eV": 2.2, "hole_barrier_eV": 0.21, "hse06_band_gap_eV": 2.41, "interface_energy_J_per_m2": 1.72, "interface_energy_with_no_reservoir_J_per_m2": 1.94, "values_are": "means over the cells", "cells_without_a_result": 0, "barrier_standard_error_eV": 0.23, "barrier_standard_error_is": "from the difference between a cell's two interfaces", "chemical_potentials_against_the_elements_eV": {"Be": -0.47, "Te": -0.47, "Ni": -0.4, "Si": -0.79}, "cells": [{"contact_face": "(011)", "contact_strains_percent": [0.2, -4.5], "area_angstrom2": 112.1, "formula": "Be55Ni101Si48Te63", "electron_barrier_eV": 2.29, "hole_barrier_eV": 0.12, "interface_energy_J_per_m2": 1.81, "rough_electron_barriers_at_the_semiconductors_upper_and_lower_faces_from_the_field_in_its_middle_eV": [2.02, 2.57], "k_mesh": [4, 2, 1], "largest_force_eV_per_angstrom": 0.067, "relaxation_settled": true, "thickest_mixed_layer_angstrom": 1.1, "contact_atoms": 149, "contact_atoms_over_3.6_angstrom_from_the_semiconductors": 105, "structure_from_the_learned_potential": {"lattice_angstrom": [[4.002, 8.005, 0.0], [-12.007, 4.002, 0.0], [3.393, -0.334, 39.092]], "species": ["Ni", "Ni", "Ni", "Ni", "Ni", "Ni", "Si", "Si", "Si", "Si", "Si", "Si", "Si", "Si", "Si", "Ni", "Si", "Si", "Si", "Ni", "Ni", "Ni", "Ni", "Ni", "Ni", "Ni", "Ni", "Ni", "Ni", "Ni", "Ni", "Ni", "Be", "Be", "Te", "Te", "Te", "Te", "Te", "Te", "Te", "Be", "Be", "Be", "Be", "Te", "Te", "Te", "Te", "Te", "Te", "Te", "Be", "Be", "Be", "Be", "Be", "Be", "Be", "Te", "Te", "Te", "Te", "Te", "Te", "Te", "Be", "Be", "Be", "Be", "Be", "Be", "Be", "Te", "Te", "Te", "Te", "Te", "Te", "Te", "Be", "Be", "Be", "Be", "Be", "Be", "Be", "Te", "Te", "Te", "Te", "Te", "Te", "Te", "Be", "Be", "Be", "Be", "Be", "Be", "Be", "Te", "Te", "Te", "Te", "Te", "Te", "Te", "Be", "Be", "Be", "Be", "Be", "Be", "Be", "Te", "Te", "Te", "Te", "Te", "Te", "Te", "Be", "Be", "Be", "Be", "Be", "Be", "Be", "Te", "Te", "Te", "Te", "Te", "Te", "Te", "Be", "Be", "Be", "Be", "Be", "Te", "Be", "Te", "Te", "Te", "Te", "Te", "Te", "Ni", "Ni", "Ni", "Ni", "Be", "Ni", "Ni", "Ni", "Ni", "Ni", "Ni", "Ni", "Ni", "Ni", "Ni", "Ni", "Si", "Si", "Si", "Si", "Si", "Si", "Si", "Si", "Si", "Si", "Si", "Si", "Ni", "Ni", "Ni", "Ni", "Ni", "Ni", "Ni", "Ni", "Ni", "Ni", "Ni", "Ni", "Ni", "Ni", "Ni", "Ni", "Ni", "Ni", "Ni", "Ni", "Ni", "Ni", "Ni", "Ni", "Si", "Si", "Si", "Si", "Si", "Si", "Si", "Si", "Si", "Si", "Si", "Si", "Ni", "Ni", "Ni", "Ni", "Ni", "Ni", "Ni", "Ni", "Ni", "Ni", "Ni", "Ni", "Ni", "Ni", "Ni", "Ni", "Ni", "Ni", "Ni", "Ni", "Ni", "Ni", "Ni", "Ni", "Si", "Si", "Si", "Si", "Si", "Si", "Si", "Si", "Si", "Si", "Si", "Si", "Ni", "Ni", "Ni", "Ni", "Ni", "Ni", "Ni", "Ni", "Ni", "Ni", "Ni", "Ni", "Ni", "Ni", "Ni", "Ni", "Ni", "Ni"], "cartesian_positions_angstrom": [[-8.617, 8.212, -15.31], [0.526, 1.576, -15.212], [-6.05, 4.248, -15.173], [-2.32, 5.588, -15.162], [-4.824, 9.597, -15.122], [0.735, 8.135, -15.176], [1.853, 5.954, -15.078], [-1.234, 3.587, -15.032], [-6.484, 11.578, -14.916], [-7.616, 5.979, -14.953], [-4.776, 1.92, -14.97], [-3.873, 7.463, -14.93], [-1.348, 0.812, -14.199], [-4.087, 4.666, -14.076], [-1.076, 7.097, -14.089], [-8.1, 10.25, -14.085], [-6.584, 8.583, -14.075], [-7.694, 3.255, -13.969], [-10.292, 7.225, -14.033], [-2.562, 9.03, -13.924], [0.089, 5.086, -13.918], [-9.321, 5.042, -13.625], [-2.921, 2.578, -13.813], [-5.665, 6.328, -13.86], [-0.355, 2.664, -13.215], [-8.211, 7.343, -13.112], [-5.735, 10.61, -12.912], [-5.471, 3.1, -13.068], [1.852, 7.034, -12.976], [-4.694, 8.253, -12.884], [-0.143, 8.654, -12.851], [-11.735, 4.221, -12.605], [-1.97, 1.154, -12.044], [-9.89, 4.144, -11.227], [-0.161, 6.333, -11.698], [-8.211, 9.907, -11.648], [-4.257, 6.139, -11.661], [-3.533, 9.973, -11.598], [-3.901, 2.432, -11.091], [-8.18, 5.919, -11.132], [0.054, 2.121, -10.883], [-6.011, 5.988, -9.871], [-1.854, 9.977, -9.572], [-1.93, 2.056, -9.426], [-9.93, 6.128, -9.447], [-6.01, 8.045, -8.619], [-2.003, 7.915, -8.533], [1.945, 7.901, -8.521], [-10.0, 3.893, -8.581], [-5.981, 4.044, -8.42], [-1.961, 4.182, -8.432], [2.008, 4.201, -8.421], [-4.036, 8.001, -7.174], [-7.964, 8.0, -7.123], [-0.021, 8.014, -7.09], [3.938, 7.978, -7.134], [-3.914, 4.021, -7.02], [-8.031, 3.991, -7.075], [0.021, 4.021, -7.032], [0.009, 1.977, -5.664], [-0.004, 6.026, -5.616], [-8.008, 6.0, -5.662], [-7.987, 10.003, -5.658], [-4.004, 2.002, -5.641], [-4.005, 6.036, -5.644], [-4.012, 9.989, -5.673], [-6.004, 10.006, -4.245], [-10.006, 6.004, -4.245], [-6.004, 2.001, -4.245], [-6.004, 6.004, -4.245], [2.001, 6.004, -4.245], [-2.001, 2.001, -4.245], [-2.001, 6.004, -4.245], [-10.006, 4.002, -2.83], [-10.006, 8.005, -2.83], [-6.004, 4.002, -2.83], [-6.004, 8.005, -2.83], [2.001, 8.005, -2.83], [-2.001, 4.002, -2.83], [-2.001, 8.005, -2.83], [-4.002, 8.005, -1.415], [-8.005, 4.002, -1.415], [0.0, 8.005, -1.415], [-4.002, 4.002, -1.415], [-8.005, 8.005, -1.415], [4.002, 8.005, -1.415], [0.0, 4.002, -1.415], [-4.002, 10.006, 0.0], [-8.005, 6.004, 0.0], [-4.002, 2.001, 0.0], [-4.002, 6.004, 0.0], [-8.005, 10.006, 0.0], [0.0, 2.001, 0.0], [0.0, 6.004, 0.0], [-2.001, 6.004, 1.415], [-2.001, 10.006, 1.415], [2.001, 6.004, 1.415], [-2.001, 2.001, 1.415], [-6.004, 6.004, 1.415], [-6.004, 10.006, 1.415], [-10.006, 6.004, 1.415], [-2.001, 8.005, 2.83], [-6.004, 4.002, 2.83], [2.001, 8.005, 2.83], [-2.001, 4.002, 2.83], [-6.004, 8.005, 2.83], [-10.006, 4.002, 2.83], [-10.006, 8.005, 2.83], [0.0, 4.002, 4.245], [0.0, 8.005, 4.245], [-8.005, 8.005, 4.245], [4.002, 8.005, 4.245], [-4.002, 4.002, 4.245], [-4.002, 8.005, 4.245], [-8.005, 4.002, 4.245], [-0.008, 6.001, 5.625], [-4.021, 2.011, 5.675], [-7.994, 9.998, 5.627], [0.0, 1.999, 5.656], [-4.034, 6.008, 5.671], [-3.987, 10.0, 5.674], [-7.987, 5.999, 5.685], [-6.009, 9.972, 7.029], [2.005, 6.082, 7.009], [-2.009, 6.022, 7.072], [-10.01, 5.997, 7.06], [-2.002, 2.017, 7.108], [-6.002, 6.0, 7.151], [-2.003, 9.936, 7.161], [-2.08, 4.052, 8.458], [1.852, 7.98, 8.448], [-10.035, 3.936, 8.45], [2.015, 4.061, 8.435], [-1.924, 7.959, 8.534], [-6.026, 8.024, 8.57], [-6.057, 4.001, 8.616], [3.864, 8.029, 9.612], [-0.058, 4.103, 9.686], [-3.896, 7.985, 9.795], [-8.098, 3.957, 9.902], [-8.096, 8.034, 9.905], [0.016, 2.025, 10.929], [-5.252, 4.094, 10.962], [-3.665, 9.935, 11.349], [-3.498, 2.225, 11.31], [-8.249, 10.134, 11.383], [-8.402, 5.867, 11.451], [-0.354, 5.941, 11.464], [-4.255, 6.222, 11.481], [-7.009, 7.915, 11.838], [-5.5, 2.698, 12.683], [1.63, 6.659, 12.832], [-2.376, 5.15, 12.901], [-1.102, 3.004, 12.92], [-6.985, 4.569, 13.062], [-0.212, 8.454, 13.006], [-5.284, 9.185, 13.102], [-9.424, 8.349, 13.121], [0.11, 1.015, 13.193], [-5.636, 6.664, 13.638], [-0.021, 4.916, 13.784], [-3.151, 2.716, 13.752], [-9.314, 5.241, 13.809], [-8.186, 10.505, 13.897], [-2.822, 9.099, 13.916], [1.946, 8.592, 13.949], [-4.784, 4.488, 13.958], [-7.283, 8.376, 14.048], [-8.406, 3.014, 14.083], [-1.638, 6.986, 14.073], [1.094, 2.881, 14.122], [1.913, 5.577, 14.936], [-4.862, 1.59, 14.925], [-10.952, 4.049, 14.962], [-1.878, 4.173, 14.949], [-7.402, 5.674, 15.004], [-4.508, 8.077, 15.002], [-3.459, 6.006, 15.079], [0.379, 7.295, 15.11], [-6.404, 3.371, 15.152], [-0.862, 2.137, 15.144], [-6.1, 9.982, 15.254], [-8.97, 7.342, 15.274], [-3.928, 3.64, 15.979], [-6.529, 7.629, 16.058], [2.836, 7.694, 15.929], [-2.2, 8.013, 16.084], [-8.817, 4.081, 16.091], [0.51, 4.054, 16.077], [-2.955, 1.419, 16.267], [-5.553, 5.437, 16.331], [-8.254, 9.447, 16.347], [-1.19, 5.825, 16.329], [-3.866, 9.812, 16.375], [-10.587, 5.804, 16.366], [-1.669, 3.472, 17.184], [-4.321, 7.453, 17.247], [-6.983, 11.455, 17.224], [-5.387, 2.072, 17.195], [-8.047, 6.098, 17.27], [1.321, 6.116, 17.182], [-0.67, 1.401, 17.359], [-3.28, 5.398, 17.334], [-5.963, 9.392, 17.443], [-0.249, 7.826, 17.353], [-6.897, 3.837, 17.396], [-9.605, 7.842, 17.428], [-3.416, 2.511, 18.297], [-6.084, 6.523, 18.348], [3.246, 6.543, 18.335], [-3.04, 8.975, 18.353], [-9.73, 4.964, 18.338], [-0.359, 4.983, 18.305], [1.691, 8.277, 18.497], [-4.931, 4.261, 18.49], [-7.634, 8.278, 18.526], [-2.025, 6.919, 18.491], [-8.679, 2.923, 18.517], [0.609, 2.918, 18.499], [-2.472, 4.563, 19.33], [-5.126, 8.569, 19.407], [0.168, 0.56, 19.35], [-0.742, 8.929, 19.384], [-7.42, 4.924, 19.418], [1.906, 4.942, 19.404], [-1.535, 2.329, 19.662], [-4.164, 6.332, 19.652], [-6.85, 10.346, 19.661], [0.199, 6.705, 19.698], [-6.431, 2.705, 19.712], [-9.145, 6.698, 19.69], [-0.256, 4.349, 20.548], [-2.871, 8.363, 20.587], [-9.59, 4.342, 20.558], [-3.958, 2.987, 20.543], [-6.668, 7.006, 20.554], [2.681, 6.999, 20.576], [0.751, 2.288, 20.722], [-1.894, 6.283, 20.732], [-4.518, 10.318, 20.741], [1.136, 8.741, 20.748], [-5.5, 4.73, 20.716], [-8.194, 8.755, 20.744], [-2.018, 3.437, 21.676], [-4.657, 7.423, 21.623], [-7.361, 11.41, 21.686], [-5.588, 1.872, 21.705], [-8.312, 5.857, 21.674], [1.009, 5.855, 21.67], [-0.894, 1.16, 21.859], [-3.573, 5.167, 21.854], [-6.195, 9.17, 21.802], [-0.628, 7.801, 21.883], [-7.256, 3.822, 21.871], [-9.973, 7.8, 21.821], [-1.091, 5.448, 22.724], [-3.668, 9.485, 22.729], [-10.41, 5.458, 22.701], [-3.329, 1.844, 22.75], [-6.008, 5.831, 22.694], [-8.752, 9.801, 22.754], [-0.114, 3.222, 22.994], [-2.771, 7.21, 23.008], [-9.422, 3.232, 22.968], [1.591, 7.603, 23.019], [-5.07, 3.621, 23.095], [-7.724, 7.615, 23.024]]}, "structure_relaxed_in_r2scan": {"lattice_angstrom": [[4.002, 8.005, 0.0], [-12.007, 4.002, 0.0], [3.39, -0.333, 39.107]], "species": ["Ni", "Ni", "Ni", "Ni", "Ni", "Ni", "Si", "Si", "Si", "Si", "Si", "Si", "Si", "Si", "Si", "Ni", "Si", "Si", "Si", "Ni", "Ni", "Ni", "Ni", "Ni", "Ni", "Ni", "Ni", "Ni", "Ni", "Ni", "Ni", "Ni", "Be", "Be", "Te", "Te", "Te", "Te", "Te", "Te", "Te", "Be", "Be", "Be", "Be", "Te", "Te", "Te", "Te", "Te", "Te", "Te", "Be", "Be", "Be", "Be", "Be", "Be", "Be", "Te", "Te", "Te", "Te", "Te", "Te", "Te", "Be", "Be", "Be", "Be", "Be", "Be", "Be", "Te", "Te", "Te", "Te", "Te", "Te", "Te", "Be", "Be", "Be", "Be", "Be", "Be", "Be", "Te", "Te", "Te", "Te", "Te", "Te", "Te", "Be", "Be", "Be", "Be", "Be", "Be", "Be", "Te", "Te", "Te", "Te", "Te", "Te", "Te", "Be", "Be", "Be", "Be", "Be", "Be", "Be", "Te", "Te", "Te", "Te", "Te", "Te", "Te", "Be", "Be", "Be", "Be", "Be", "Be", "Be", "Te", "Te", "Te", "Te", "Te", "Te", "Te", "Be", "Be", "Be", "Be", "Be", "Te", "Be", "Te", "Te", "Te", "Te", "Te", "Te", "Ni", "Ni", "Ni", "Ni", "Be", "Ni", "Ni", "Ni", "Ni", "Ni", "Ni", "Ni", "Ni", "Ni", "Ni", "Ni", "Si", "Si", "Si", "Si", "Si", "Si", "Si", "Si", "Si", "Si", "Si", "Si", "Ni", "Ni", "Ni", "Ni", "Ni", "Ni", "Ni", "Ni", "Ni", "Ni", "Ni", "Ni", "Ni", "Ni", "Ni", "Ni", "Ni", "Ni", "Ni", "Ni", "Ni", "Ni", "Ni", "Ni", "Si", "Si", "Si", "Si", "Si", "Si", "Si", "Si", "Si", "Si", "Si", "Si", "Ni", "Ni", "Ni", "Ni", "Ni", "Ni", "Ni", "Ni", "Ni", "Ni", "Ni", "Ni", "Ni", "Ni", "Ni", "Ni", "Ni", "Ni", "Ni", "Ni", "Ni", "Ni", "Ni", "Ni", "Si", "Si", "Si", "Si", "Si", "Si", "Si", "Si", "Si", "Si", "Si", "Si", "Ni", "Ni", "Ni", "Ni", "Ni", "Ni", "Ni", "Ni", "Ni", "Ni", "Ni", "Ni", "Ni", "Ni", "Ni", "Ni", "Ni", "Ni"], "cartesian_positions_angstrom": [[-8.617, 8.188, -15.316], [0.504, 1.589, -15.223], [-6.036, 4.258, -15.196], [-2.306, 5.594, -15.171], [-4.821, 9.576, -15.141], [0.742, 8.104, -15.207], [1.858, 5.892, -15.023], [-1.283, 3.575, -15.033], [-6.555, 11.605, -14.881], [-7.625, 5.93, -14.952], [-4.75, 1.874, -14.935], [-3.872, 7.476, -14.909], [-1.406, 0.912, -14.213], [-4.091, 4.688, -14.078], [-1.061, 7.111, -14.06], [-8.09, 10.181, -14.04], [-6.573, 8.565, -14.082], [-7.663, 3.21, -13.99], [-10.281, 7.176, -14.02], [-2.572, 9.047, -13.905], [0.036, 5.101, -13.946], [-9.294, 4.998, -13.59], [-2.944, 2.668, -13.734], [-5.663, 6.332, -13.867], [-0.357, 2.696, -13.218], [-8.194, 7.286, -13.146], [-5.722, 10.595, -12.944], [-5.475, 3.101, -13.076], [1.868, 7.102, -12.991], [-4.711, 8.249, -12.865], [-0.084, 8.687, -12.875], [-11.718, 4.245, -12.694], [-1.954, 1.237, -12.063], [-9.97, 4.15, -11.189], [-0.127, 6.352, -11.701], [-8.267, 10.06, -11.594], [-4.279, 6.14, -11.651], [-3.594, 9.962, -11.564], [-3.909, 2.458, -11.08], [-8.174, 5.91, -11.142], [0.067, 2.131, -10.893], [-6.018, 5.982, -9.852], [-1.81, 9.971, -9.574], [-1.928, 2.027, -9.469], [-9.919, 6.123, -9.467], [-6.006, 8.037, -8.61], [-2.007, 7.905, -8.531], [1.94, 7.902, -8.491], [-10.014, 3.897, -8.573], [-5.983, 4.034, -8.418], [-1.951, 4.146, -8.426], [2.01, 4.187, -8.409], [-4.03, 7.995, -7.154], [-7.964, 8.0, -7.11], [-0.026, 7.998, -7.071], [3.937, 7.988, -7.109], [-3.914, 4.011, -7.016], [-8.028, 3.996, -7.067], [0.022, 4.014, -7.02], [0.01, 1.978, -5.658], [-0.006, 6.018, -5.618], [-8.008, 6.0, -5.664], [-7.986, 10.001, -5.661], [-4.006, 1.998, -5.644], [-4.002, 6.028, -5.65], [-4.012, 9.989, -5.68], [-6.004, 10.006, -4.245], [-10.006, 6.004, -4.245], [-6.004, 2.001, -4.245], [-6.004, 6.004, -4.245], [2.001, 6.004, -4.245], [-2.001, 2.001, -4.245], [-2.001, 6.004, -4.245], [-10.006, 4.002, -2.83], [-10.006, 8.005, -2.83], [-6.004, 4.002, -2.83], [-6.004, 8.005, -2.83], [2.001, 8.005, -2.83], [-2.001, 4.002, -2.83], [-2.001, 8.005, -2.83], [-4.002, 8.005, -1.415], [-8.005, 4.002, -1.415], [0.0, 8.005, -1.415], [-4.002, 4.002, -1.415], [-8.005, 8.005, -1.415], [4.002, 8.005, -1.415], [0.0, 4.002, -1.415], [-4.002, 10.006, 0.0], [-8.005, 6.004, 0.0], [-4.002, 2.001, 0.0], [-4.002, 6.004, 0.0], [-8.005, 10.006, 0.0], [0.0, 2.001, 0.0], [0.0, 6.004, 0.0], [-2.001, 6.004, 1.415], [-2.001, 10.006, 1.415], [2.001, 6.004, 1.415], [-2.001, 2.001, 1.415], [-6.004, 6.004, 1.415], [-6.004, 10.006, 1.415], [-10.006, 6.004, 1.415], [-2.001, 8.005, 2.83], [-6.004, 4.002, 2.83], [2.001, 8.005, 2.83], [-2.001, 4.002, 2.83], [-6.004, 8.005, 2.83], [-10.006, 4.002, 2.83], [-10.006, 8.005, 2.83], [0.0, 4.002, 4.245], [0.0, 8.005, 4.245], [-8.005, 8.005, 4.245], [4.002, 8.005, 4.245], [-4.002, 4.002, 4.245], [-4.002, 8.005, 4.245], [-8.005, 4.002, 4.245], [-0.003, 6.002, 5.626], [-4.015, 2.011, 5.677], [-7.997, 9.999, 5.63], [-0.002, 2.0, 5.658], [-4.026, 6.005, 5.675], [-3.985, 10.001, 5.677], [-7.99, 6.001, 5.689], [-6.011, 9.973, 7.018], [2.007, 6.078, 7.005], [-1.998, 6.016, 7.049], [-10.012, 6.0, 7.048], [-1.997, 2.008, 7.093], [-6.003, 5.993, 7.135], [-1.998, 9.928, 7.138], [-2.062, 4.046, 8.445], [1.857, 7.983, 8.453], [-10.047, 3.94, 8.439], [2.015, 4.058, 8.441], [-1.907, 7.949, 8.511], [-6.012, 8.025, 8.559], [-6.059, 3.99, 8.606], [3.874, 8.031, 9.615], [-0.048, 4.121, 9.692], [-3.879, 7.991, 9.776], [-8.113, 3.926, 9.875], [-8.083, 8.025, 9.89], [0.016, 2.026, 10.922], [-5.275, 4.124, 10.948], [-3.641, 9.914, 11.328], [-3.465, 2.298, 11.327], [-8.226, 10.132, 11.384], [-8.388, 5.849, 11.422], [-0.344, 5.976, 11.448], [-4.242, 6.226, 11.432], [-6.987, 7.901, 11.824], [-5.488, 2.707, 12.674], [1.638, 6.682, 12.813], [-2.407, 5.147, 12.884], [-1.087, 2.996, 12.96], [-7.001, 4.561, 13.07], [-0.205, 8.468, 12.995], [-5.276, 9.195, 13.086], [-9.414, 8.373, 13.104], [0.11, 1.011, 13.19], [-5.621, 6.661, 13.595], [-0.029, 4.966, 13.768], [-3.137, 2.723, 13.763], [-9.3, 5.257, 13.788], [-8.18, 10.509, 13.89], [-2.816, 9.107, 13.883], [1.927, 8.609, 13.954], [-4.811, 4.484, 13.977], [-7.287, 8.378, 14.016], [-8.419, 3.015, 14.071], [-1.648, 6.98, 14.05], [1.087, 2.893, 14.102], [1.909, 5.624, 14.903], [-4.871, 1.646, 14.898], [-10.914, 4.042, 14.939], [-1.839, 4.176, 14.939], [-7.4, 5.725, 14.974], [-4.469, 8.056, 14.953], [-3.458, 5.985, 15.1], [0.347, 7.302, 15.118], [-6.435, 3.375, 15.169], [-0.862, 2.141, 15.152], [-6.098, 9.973, 15.254], [-8.99, 7.357, 15.265], [-3.891, 3.663, 15.968], [-6.491, 7.653, 16.025], [2.879, 7.717, 15.893], [-2.146, 8.024, 16.054], [-8.786, 4.094, 16.074], [0.545, 4.071, 16.05], [-2.988, 1.396, 16.301], [-5.597, 5.417, 16.357], [-8.281, 9.432, 16.362], [-1.217, 5.8, 16.367], [-3.889, 9.786, 16.385], [-10.617, 5.783, 16.384], [-1.649, 3.482, 17.18], [-4.292, 7.453, 17.207], [-6.968, 11.458, 17.202], [-5.365, 2.078, 17.163], [-8.014, 6.112, 17.23], [1.346, 6.131, 17.15], [-0.714, 1.417, 17.377], [-3.33, 5.407, 17.376], [-6.012, 9.407, 17.456], [-0.248, 7.769, 17.381], [-6.899, 3.777, 17.416], [-9.61, 7.776, 17.436], [-3.411, 2.568, 18.283], [-6.078, 6.595, 18.323], [3.25, 6.603, 18.313], [-2.986, 8.96, 18.339], [-9.665, 4.947, 18.314], [-0.31, 4.977, 18.308], [1.67, 8.269, 18.53], [-4.96, 4.242, 18.52], [-7.671, 8.278, 18.533], [-2.042, 6.914, 18.515], [-8.69, 2.905, 18.525], [0.587, 2.92, 18.512], [-2.435, 4.576, 19.332], [-5.081, 8.583, 19.37], [0.218, 0.577, 19.322], [-0.709, 8.954, 19.351], [-7.371, 4.952, 19.376], [1.937, 4.973, 19.363], [-1.567, 2.299, 19.711], [-4.217, 6.3, 19.699], [-6.886, 10.313, 19.704], [0.146, 6.696, 19.752], [-6.483, 2.684, 19.762], [-9.191, 6.682, 19.717], [-0.247, 4.364, 20.573], [-2.866, 8.374, 20.601], [-9.566, 4.34, 20.542], [-3.931, 2.973, 20.535], [-6.642, 7.017, 20.533], [2.711, 7.001, 20.564], [0.687, 2.306, 20.739], [-1.952, 6.302, 20.767], [-4.586, 10.32, 20.783], [1.137, 8.684, 20.786], [-5.511, 4.647, 20.751], [-8.204, 8.686, 20.761], [-2.023, 3.481, 21.677], [-4.672, 7.481, 21.62], [-7.353, 11.466, 21.672], [-5.544, 1.857, 21.71], [-8.26, 5.842, 21.657], [1.057, 5.848, 21.671], [-0.908, 1.148, 21.909], [-3.601, 5.14, 21.886], [-6.236, 9.161, 21.852], [-0.636, 7.795, 21.925], [-7.293, 3.808, 21.905], [-10.001, 7.798, 21.84], [-1.072, 5.469, 22.734], [-3.649, 9.497, 22.756], [-10.38, 5.47, 22.653], [-3.29, 1.86, 22.755], [-5.985, 5.838, 22.666], [-8.716, 9.802, 22.722], [-0.151, 3.206, 23.043], [-2.824, 7.178, 23.015], [-9.476, 3.21, 23.041], [1.578, 7.582, 23.061], [-5.135, 3.592, 23.143], [-7.764, 7.587, 23.068]]}}, {"contact_face": "(010)", "contact_strains_percent": [-0.8, -6.6], "area_angstrom2": 96.1, "formula": "Be45Ni84Si42Te48", "electron_barrier_eV": 2.09, "hole_barrier_eV": 0.32, "interface_energy_J_per_m2": 1.55, "rough_electron_barriers_at_the_semiconductors_upper_and_lower_faces_from_the_field_in_its_middle_eV": [1.42, 2.76], "k_mesh": [4, 2, 1], "largest_force_eV_per_angstrom": 0.051, "relaxation_settled": true, "thickest_mixed_layer_angstrom": 0.0, "contact_atoms": 126, "contact_atoms_over_3.6_angstrom_from_the_semiconductors": 87, "structure_from_the_learned_potential": {"lattice_angstrom": [[8.005, 0.0, 0.0], [0.0, 12.007, 0.0], [-1.009, 5.692, 36.907]], "species": ["Ni", "Ni", "Ni", "Ni", "Ni", "Ni", "Si", "Si", "Ni", "Si", "Si", "Ni", "Ni", "Ni", "Si", "Ni", "Si", "Ni", "Ni", "Ni", "Ni", "Ni", "Ni", "Si", "Ni", "Si", "Si", "Si", "Si", "Si", "Ni", "Ni", "Ni", "Ni", "Ni", "Ni", "Be", "Be", "Te", "Te", "Te", "Te", "Te", "Te", "Be", "Be", "Be", "Be", "Te", "Te", "Te", "Te", "Te", "Te", "Be", "Be", "Be", "Be", "Be", "Be", "Te", "Te", "Te", "Te", "Te", "Te", "Be", "Be", "Be", "Be", "Be", "Be", "Te", "Te", "Te", "Te", "Te", "Te", "Be", "Be", "Be", "Be", "Be", "Be", "Te", "Te", "Te", "Te", "Te", "Te", "Be", "Be", "Be", "Be", "Be", "Be", "Te", "Te", "Te", "Te", "Te", "Te", "Be", "Be", "Be", "Be", "Be", "Be", "Te", "Te", "Te", "Te", "Te", "Te", "Be", "Be", "Be", "Be", "Be", "Be", "Te", "Te", "Te", "Te", "Te", "Te", "Be", "Be", "Be", "Ni", "Ni", "Ni", "Ni", "Ni", "Ni", "Ni", "Si", "Si", "Si", "Ni", "Si", "Si", "Si", "Ni", "Ni", "Ni", "Ni", "Ni", "Si", "Ni", "Ni", "Si", "Ni", "Ni", "Si", "Si", "Ni", "Si", "Si", "Ni", "Ni", "Ni", "Ni", "Ni", "Ni", "Si", "Si", "Si", "Ni", "Ni", "Ni", "Ni", "Ni", "Ni", "Ni", "Ni", "Ni", "Si", "Si", "Si", "Ni", "Ni", "Ni", "Si", "Si", "Si", "Si", "Si", "Si", "Ni", "Ni", "Ni", "Ni", "Ni", "Ni", "Ni", "Ni", "Ni", "Ni", "Ni", "Ni", "Si", "Si", "Si", "Ni", "Ni", "Ni", "Ni", "Ni", "Ni", "Ni", "Ni", "Ni", "Si", "Si", "Si", "Ni", "Ni", "Ni"], "cartesian_positions_angstrom": [[2.46, 0.645, -16.184], [5.587, 11.93, -16.201], [7.855, 4.608, -16.176], [2.83, 3.922, -16.19], [5.234, 8.617, -16.152], [0.215, 7.941, -16.169], [6.442, 6.524, -15.897], [3.796, 10.517, -15.871], [4.163, 6.181, -15.92], [1.701, 5.999, -15.921], [4.344, 1.998, -15.915], [2.765, 8.146, -15.842], [5.374, 4.111, -15.861], [6.804, 2.181, -15.849], [1.061, 2.506, -15.77], [1.515, 10.213, -15.824], [7.067, 9.999, -15.788], [0.054, 0.127, -15.746], [4.054, 0.265, -14.332], [0.064, 6.254, -14.225], [2.707, 2.241, -14.192], [5.396, 10.273, -14.177], [1.386, 4.268, -14.156], [1.144, 8.429, -14.144], [6.74, 8.238, -14.12], [7.062, 3.986, -14.14], [4.455, 8.009, -14.11], [3.704, 4.414, -14.148], [6.38, 0.377, -14.1], [1.777, 12.034, -14.082], [2.705, 6.637, -13.841], [5.461, 5.761, -13.819], [5.235, 2.675, -13.758], [2.899, 9.877, -13.708], [0.105, 10.511, -13.679], [0.033, 1.879, -13.665], [4.157, 11.559, -12.381], [0.061, 0.16, -12.237], [6.736, 6.779, -11.991], [1.462, 5.595, -11.997], [4.161, 1.812, -11.502], [3.862, 9.566, -11.222], [7.952, 10.083, -11.145], [0.096, 2.218, -11.134], [2.144, 2.042, -9.826], [6.038, 2.047, -9.791], [5.926, 9.973, -9.766], [1.952, 9.944, -9.705], [6.018, 4.087, -8.567], [2.1, 4.038, -8.536], [1.923, 7.908, -8.491], [2.052, 0.016, -8.458], [5.957, 7.974, -8.474], [5.975, 12.018, -8.456], [0.028, 3.983, -7.19], [3.938, 8.007, -7.121], [4.064, 3.999, -7.125], [7.965, 8.013, -7.09], [0.009, 0.011, -7.053], [4.01, 0.012, -6.998], [4.01, 2.02, -5.628], [4.004, 6.001, -5.651], [3.996, 9.999, -5.634], [0.004, 2.014, -5.658], [-0.002, 5.982, -5.666], [0.0, 10.016, -5.64], [6.004, 10.006, -4.245], [6.004, 2.001, -4.245], [6.004, 6.004, -4.245], [2.001, 10.006, -4.245], [2.001, 2.001, -4.245], [2.001, 6.004, -4.245], [6.004, 12.007, -2.83], [6.004, 4.002, -2.83], [6.004, 8.005, -2.83], [2.001, 12.007, -2.83], [2.001, 4.002, -2.83], [2.001, 8.005, -2.83], [0.0, 8.005, -1.415], [0.0, 0.0, -1.415], [0.0, 4.002, -1.415], [4.002, 8.005, -1.415], [4.002, 0.0, -1.415], [4.002, 4.002, -1.415], [0.0, 10.006, 0.0], [0.0, 2.001, 0.0], [0.0, 6.004, 0.0], [4.002, 10.006, 0.0], [4.002, 2.001, 0.0], [4.002, 6.004, 0.0], [2.001, 6.004, 1.415], [2.001, 10.006, 1.415], [2.001, 2.001, 1.415], [6.004, 6.004, 1.415], [6.004, 10.006, 1.415], [6.004, 2.001, 1.415], [2.001, 8.005, 2.83], [2.001, 12.007, 2.83], [2.001, 4.002, 2.83], [6.004, 8.005, 2.83], [6.004, 12.007, 2.83], [6.004, 4.002, 2.83], [4.002, 4.002, 4.245], [4.002, 8.005, 4.245], [4.002, 0.0, 4.245], [8.005, 4.002, 4.245], [8.005, 8.005, 4.245], [8.005, 0.0, 4.245], [4.006, 5.999, 5.671], [4.057, 10.002, 5.663], [4.008, 2.001, 5.664], [-0.008, 6.023, 5.662], [0.034, 10.002, 5.695], [7.912, 1.988, 5.653], [1.944, 1.988, 6.956], [6.009, 5.982, 7.1], [1.986, 6.017, 7.082], [2.08, 9.97, 7.099], [6.035, 10.049, 7.134], [5.954, 2.001, 7.191], [1.738, 3.949, 8.323], [2.054, 0.037, 8.356], [6.089, 7.997, 8.517], [2.297, 7.971, 8.538], [5.902, 4.034, 8.596], [5.916, 11.995, 8.671], [0.252, 8.678, 9.517], [0.102, 11.385, 9.541], [3.684, 4.292, 9.576], [4.395, 8.378, 10.746], [1.759, 3.656, 10.879], [1.731, 0.312, 10.896], [4.477, 11.571, 10.87], [6.939, 4.33, 10.939], [7.015, 7.541, 10.928], [1.661, 7.94, 11.197], [0.679, 5.771, 11.264], [0.055, 2.162, 11.277], [3.435, 1.779, 11.288], [0.352, 9.983, 11.288], [5.284, 6.141, 11.338], [2.716, 10.141, 11.306], [6.081, 9.768, 11.339], [3.016, 5.914, 11.332], [7.097, 0.014, 11.386], [5.72, 1.988, 11.44], [4.359, 3.954, 11.532], [1.714, 1.886, 12.921], [3.386, 7.707, 12.877], [7.008, 5.865, 12.965], [0.438, 3.94, 13.014], [0.051, 8.203, 12.95], [3.129, 11.912, 13.021], [4.357, 9.848, 12.959], [0.724, 11.712, 13.017], [5.405, 0.239, 13.006], [5.782, 7.927, 13.063], [6.042, 3.685, 13.105], [2.698, 4.242, 13.065], [1.836, 9.561, 13.316], [1.513, 6.379, 13.316], [7.228, 1.616, 13.365], [6.844, 10.354, 13.356], [4.496, 5.652, 13.402], [4.143, 2.32, 13.396], [0.7, 5.148, 15.083], [3.37, 1.102, 15.118], [6.028, 9.126, 15.101], [7.148, 3.541, 15.124], [1.774, 11.539, 15.09], [4.394, 7.583, 15.062], [7.624, 7.212, 15.01], [2.293, 3.181, 15.069], [4.949, 11.206, 15.018], [4.664, 3.876, 15.201], [7.31, 11.866, 15.188], [1.954, 7.856, 15.204], [5.909, 5.799, 15.122], [0.605, 1.736, 15.101], [3.237, 9.753, 15.077], [5.63, 1.614, 15.209], [0.277, 9.61, 15.211], [2.932, 5.6, 15.231], [5.943, 3.38, 17.058], [0.584, 11.384, 17.027], [3.259, 7.378, 17.031], [2.967, 4.183, 17.058], [5.634, 0.184, 17.025], [0.296, 8.174, 17.033], [4.044, 2.168, 17.042], [6.689, 10.17, 17.036], [1.368, 6.155, 17.057], [4.694, 5.605, 17.058], [7.371, 1.599, 17.035], [2.022, 9.612, 17.027], [7.119, 5.376, 17.035], [1.79, 1.375, 17.041], [4.441, 9.37, 17.017], [6.112, 7.628, 17.026], [0.772, 3.631, 17.063], [3.446, 11.63, 17.031], [0.699, 5.115, 18.986], [3.385, 1.125, 18.976], [6.048, 9.108, 18.972], [7.104, 3.558, 19.024], [1.777, 11.565, 18.945], [4.454, 7.55, 18.966], [7.632, 7.207, 19.062], [2.296, 3.19, 19.04], [4.972, 11.177, 19.009], [4.648, 3.851, 18.91], [7.322, 11.865, 18.901], [1.982, 7.864, 18.887], [5.944, 5.757, 18.972], [0.58, 1.77, 18.967], [3.235, 9.771, 18.959], [5.634, 1.597, 18.859], [0.283, 9.612, 18.844], [2.953, 5.606, 18.899]]}, "structure_relaxed_in_r2scan": {"lattice_angstrom": [[8.005, 0.0, 0.0], [0.0, 12.007, 0.0], [-1.014, 5.68, 36.883]], "species": ["Ni", "Ni", "Ni", "Ni", "Ni", "Ni", "Si", "Si", "Ni", "Si", "Si", "Ni", "Ni", "Ni", "Si", "Ni", "Si", "Ni", "Ni", "Ni", "Ni", "Ni", "Ni", "Si", "Ni", "Si", "Si", "Si", "Si", "Si", "Ni", "Ni", "Ni", "Ni", "Ni", "Ni", "Be", "Be", "Te", "Te", "Te", "Te", "Te", "Te", "Be", "Be", "Be", "Be", "Te", "Te", "Te", "Te", "Te", "Te", "Be", "Be", "Be", "Be", "Be", "Be", "Te", "Te", "Te", "Te", "Te", "Te", "Be", "Be", "Be", "Be", "Be", "Be", "Te", "Te", "Te", "Te", "Te", "Te", "Be", "Be", "Be", "Be", "Be", "Be", "Te", "Te", "Te", "Te", "Te", "Te", "Be", "Be", "Be", "Be", "Be", "Be", "Te", "Te", "Te", "Te", "Te", "Te", "Be", "Be", "Be", "Be", "Be", "Be", "Te", "Te", "Te", "Te", "Te", "Te", "Be", "Be", "Be", "Be", "Be", "Be", "Te", "Te", "Te", "Te", "Te", "Te", "Be", "Be", "Be", "Ni", "Ni", "Ni", "Ni", "Ni", "Ni", "Ni", "Si", "Si", "Si", "Ni", "Si", "Si", "Si", "Ni", "Ni", "Ni", "Ni", "Ni", "Si", "Ni", "Ni", "Si", "Ni", "Ni", "Si", "Si", "Ni", "Si", "Si", "Ni", "Ni", "Ni", "Ni", "Ni", "Ni", "Si", "Si", "Si", "Ni", "Ni", "Ni", "Ni", "Ni", "Ni", "Ni", "Ni", "Ni", "Si", "Si", "Si", "Ni", "Ni", "Ni", "Si", "Si", "Si", "Si", "Si", "Si", "Ni", "Ni", "Ni", "Ni", "Ni", "Ni", "Ni", "Ni", "Ni", "Ni", "Ni", "Ni", "Si", "Si", "Si", "Ni", "Ni", "Ni", "Ni", "Ni", "Ni", "Ni", "Ni", "Ni", "Si", "Si", "Si", "Ni", "Ni", "Ni"], "cartesian_positions_angstrom": [[2.485, 0.66, -16.174], [5.588, 11.931, -16.208], [7.896, 4.618, -16.173], [2.82, 3.91, -16.177], [5.279, 8.62, -16.154], [0.194, 7.942, -16.17], [6.464, 6.495, -15.856], [3.812, 10.501, -15.849], [4.178, 6.197, -15.918], [1.72, 6.012, -15.89], [4.36, 2.001, -15.905], [2.775, 8.163, -15.816], [5.376, 4.118, -15.825], [6.819, 2.186, -15.849], [1.072, 2.487, -15.701], [1.527, 10.234, -15.83], [7.091, 10.004, -15.771], [0.054, 0.127, -15.72], [4.066, 0.257, -14.322], [0.094, 6.26, -14.186], [2.731, 2.238, -14.137], [5.416, 10.263, -14.181], [1.404, 4.273, -14.12], [1.136, 8.446, -14.153], [6.745, 8.224, -14.088], [7.068, 4.003, -14.151], [4.473, 8.013, -14.116], [3.707, 4.433, -14.138], [6.384, 0.392, -14.095], [1.77, 12.022, -14.077], [2.714, 6.66, -13.82], [5.474, 5.771, -13.804], [5.245, 2.682, -13.754], [2.924, 9.859, -13.696], [0.087, 10.502, -13.659], [0.023, 1.916, -13.639], [4.151, 11.526, -12.363], [0.058, 0.157, -12.264], [6.712, 6.735, -11.936], [1.478, 5.642, -11.953], [4.094, 1.806, -11.555], [3.863, 9.536, -11.21], [7.947, 10.071, -11.153], [0.054, 2.196, -11.124], [2.106, 2.041, -9.828], [6.011, 2.045, -9.801], [5.926, 9.966, -9.768], [1.951, 9.935, -9.72], [5.993, 4.083, -8.571], [2.084, 4.037, -8.533], [1.936, 7.912, -8.475], [2.039, 0.011, -8.477], [5.971, 7.975, -8.464], [5.953, 12.021, -8.472], [0.015, 3.988, -7.184], [3.951, 8.001, -7.104], [4.049, 4.004, -7.111], [7.974, 8.006, -7.075], [-0.0, 0.015, -7.06], [3.995, 0.006, -7.003], [4.007, 2.019, -5.641], [4.003, 6.002, -5.653], [3.995, 9.996, -5.643], [-0.0, 2.018, -5.673], [-0.004, 5.98, -5.67], [-0.002, 10.016, -5.654], [6.004, 10.006, -4.245], [6.004, 2.001, -4.245], [6.004, 6.004, -4.245], [2.001, 10.006, -4.245], [2.001, 2.001, -4.245], [2.001, 6.004, -4.245], [6.004, 12.007, -2.83], [6.004, 4.002, -2.83], [6.004, 8.005, -2.83], [2.001, 12.007, -2.83], [2.001, 4.002, -2.83], [2.001, 8.005, -2.83], [0.0, 8.005, -1.415], [0.0, 0.0, -1.415], [0.0, 4.002, -1.415], [4.002, 8.005, -1.415], [4.002, 0.0, -1.415], [4.002, 4.002, -1.415], [0.0, 10.006, 0.0], [0.0, 2.001, 0.0], [0.0, 6.004, 0.0], [4.002, 10.006, 0.0], [4.002, 2.001, 0.0], [4.002, 6.004, 0.0], [2.001, 6.004, 1.415], [2.001, 10.006, 1.415], [2.001, 2.001, 1.415], [6.004, 6.004, 1.415], [6.004, 10.006, 1.415], [6.004, 2.001, 1.415], [2.001, 8.005, 2.83], [2.001, 12.007, 2.83], [2.001, 4.002, 2.83], [6.004, 8.005, 2.83], [6.004, 12.007, 2.83], [6.004, 4.002, 2.83], [4.002, 4.002, 4.245], [4.002, 8.005, 4.245], [4.002, 0.0, 4.245], [8.005, 4.002, 4.245], [8.005, 8.005, 4.245], [8.005, 0.0, 4.245], [4.006, 5.998, 5.68], [4.063, 10.001, 5.674], [4.012, 2.002, 5.668], [-0.004, 6.024, 5.675], [0.042, 10.001, 5.708], [7.913, 1.985, 5.658], [1.951, 1.99, 6.94], [6.008, 5.991, 7.097], [1.995, 5.998, 7.094], [2.102, 9.979, 7.109], [6.039, 10.047, 7.138], [5.956, 2.007, 7.197], [1.678, 3.931, 8.316], [2.057, 0.044, 8.356], [6.096, 8.0, 8.511], [2.316, 7.965, 8.579], [5.851, 4.042, 8.614], [5.928, 12.004, 8.689], [0.246, 8.678, 9.514], [0.115, 11.387, 9.539], [3.629, 4.284, 9.57], [4.365, 8.424, 10.714], [1.794, 3.639, 10.861], [1.723, 0.324, 10.882], [4.499, 11.556, 10.856], [6.909, 4.356, 10.919], [7.001, 7.551, 10.911], [1.676, 7.949, 11.166], [0.68, 5.761, 11.283], [0.047, 2.188, 11.295], [3.42, 1.788, 11.306], [0.345, 9.975, 11.275], [5.28, 6.166, 11.37], [2.695, 10.181, 11.32], [6.077, 9.769, 11.355], [3.017, 5.924, 11.359], [7.11, 0.015, 11.378], [5.714, 1.973, 11.453], [4.362, 3.959, 11.524], [1.702, 1.888, 12.915], [3.402, 7.713, 12.879], [7.002, 5.872, 12.947], [0.44, 3.958, 12.979], [0.053, 8.18, 12.906], [3.141, 11.942, 13.005], [4.339, 9.848, 12.921], [0.741, 11.706, 13.01], [5.419, 0.216, 13.0], [5.786, 7.941, 13.074], [6.05, 3.688, 13.091], [2.7, 4.223, 13.049], [1.811, 9.552, 13.323], [1.542, 6.399, 13.335], [7.222, 1.605, 13.377], [6.873, 10.356, 13.37], [4.482, 5.646, 13.423], [4.161, 2.324, 13.407], [0.672, 5.146, 15.066], [3.348, 1.099, 15.104], [6.009, 9.12, 15.104], [7.152, 3.525, 15.118], [1.778, 11.528, 15.099], [4.389, 7.571, 15.08], [7.66, 7.225, 14.992], [2.32, 3.182, 15.074], [4.976, 11.194, 15.012], [4.691, 3.907, 15.199], [7.333, 11.894, 15.208], [1.978, 7.891, 15.232], [5.923, 5.842, 15.106], [0.618, 1.762, 15.08], [3.248, 9.777, 15.05], [5.601, 1.603, 15.228], [0.256, 9.609, 15.234], [2.902, 5.594, 15.25], [5.93, 3.34, 17.04], [0.578, 11.344, 17.026], [3.253, 7.33, 17.038], [3.007, 4.186, 17.05], [5.679, 0.178, 17.013], [0.326, 8.189, 17.035], [4.005, 2.182, 17.029], [6.659, 10.176, 17.041], [1.314, 6.184, 17.048], [4.702, 5.629, 17.047], [7.387, 1.636, 17.027], [2.038, 9.646, 17.02], [7.091, 5.319, 17.019], [1.765, 1.33, 17.037], [4.418, 9.324, 17.013], [6.161, 7.64, 17.018], [0.817, 3.652, 17.053], [3.5, 11.65, 17.027], [0.668, 5.118, 18.984], [3.362, 1.127, 18.972], [6.028, 9.1, 18.977], [7.099, 3.536, 18.99], [1.774, 11.554, 18.935], [4.46, 7.532, 18.943], [7.655, 7.219, 19.074], [2.321, 3.188, 19.017], [5.0, 11.17, 19.003], [4.666, 3.875, 18.888], [7.345, 11.892, 18.878], [2.004, 7.896, 18.863], [5.96, 5.784, 18.969], [0.587, 1.797, 18.982], [3.242, 9.799, 18.973], [5.608, 1.58, 18.815], [0.27, 9.609, 18.819], [2.92, 5.6, 18.867]]}}, {"contact_face": "(001)", "contact_strains_percent": [5.8, -3.2], "area_angstrom2": 112.1, "formula": "Be55Ni96Si48Te56", "electron_barrier_eV": 2.04, "hole_barrier_eV": 0.37, "interface_energy_J_per_m2": 1.81, "rough_electron_barriers_at_the_semiconductors_upper_and_lower_faces_from_the_field_in_its_middle_eV": [2.59, 1.48], "k_mesh": [4, 2, 1], "largest_force_eV_per_angstrom": 0.062, "relaxation_settled": true, "thickest_mixed_layer_angstrom": 0.3, "contact_atoms": 144, "contact_atoms_over_3.6_angstrom_from_the_semiconductors": 97, "structure_from_the_learned_potential": {"lattice_angstrom": [[4.002, 8.005, 0.0], [-12.007, 4.002, 0.0], [-1.214, 3.536, 37.075]], "species": ["Ni", "Ni", "Ni", "Ni", "Ni", "Ni", "Si", "Si", "Si", "Si", "Si", "Si", "Ni", "Ni", "Ni", "Ni", "Ni", "Ni", "Ni", "Ni", "Ni", "Ni", "Ni", "Ni", "Si", "Si", "Si", "Si", "Si", "Si", "Ni", "Ni", "Ni", "Ni", "Be", "Ni", "Be", "Ni", "Be", "Be", "Be", "Be", "Te", "Te", "Te", "Te", "Te", "Te", "Te", "Be", "Be", "Be", "Be", "Be", "Be", "Be", "Te", "Te", "Te", "Te", "Te", "Te", "Te", "Be", "Be", "Be", "Be", "Be", "Be", "Be", "Te", "Te", "Te", "Te", "Te", "Te", "Te", "Be", "Be", "Be", "Be", "Be", "Be", "Be", "Te", "Te", "Te", "Te", "Te", "Te", "Te", "Be", "Be", "Be", "Be", "Be", "Be", "Be", "Te", "Te", "Te", "Te", "Te", "Te", "Te", "Be", "Be", "Be", "Be", "Be", "Be", "Be", "Te", "Te", "Te", "Te", "Te", "Te", "Te", "Be", "Be", "Be", "Be", "Be", "Be", "Be", "Te", "Te", "Te", "Te", "Te", "Te", "Te", "Be", "Be", "Be", "Be", "Be", "Te", "Te", "Te", "Te", "Te", "Te", "Te", "Be", "Ni", "Be", "Ni", "Ni", "Ni", "Ni", "Ni", "Si", "Si", "Si", "Si", "Si", "Si", "Ni", "Ni", "Ni", "Ni", "Ni", "Ni", "Ni", "Ni", "Ni", "Ni", "Ni", "Ni", "Si", "Si", "Si", "Si", "Si", "Si", "Ni", "Ni", "Ni", "Ni", "Ni", "Ni", "Ni", "Ni", "Ni", "Ni", "Ni", "Ni", "Si", "Si", "Si", "Si", "Si", "Si", "Ni", "Ni", "Ni", "Ni", "Ni", "Ni", "Ni", "Ni", "Ni", "Ni", "Ni", "Ni", "Si", "Si", "Si", "Si", "Si", "Si", "Ni", "Ni", "Ni", "Ni", "Ni", "Ni", "Ni", "Ni", "Ni", "Ni", "Ni", "Ni", "Si", "Si", "Si", "Si", "Si", "Si", "Ni", "Ni", "Ni", "Ni", "Ni", "Ni", "Ni", "Ni", "Ni", "Ni", "Ni", "Ni", "Si", "Si", "Si", "Si", "Si", "Si", "Ni", "Ni", "Ni", "Ni", "Ni", "Ni"], "cartesian_positions_angstrom": [[-0.564, 7.101, -13.696], [-7.196, 3.128, -13.653], [-1.128, 1.162, -13.693], [-3.871, 5.139, -13.559], [-9.909, 7.113, -13.669], [-6.616, 9.1, -13.631], [-10.874, 5.037, -13.046], [-4.919, 3.165, -12.837], [1.72, 7.191, -12.953], [-7.682, 7.18, -12.832], [-4.379, 9.146, -12.741], [-1.716, 5.312, -12.691], [0.418, 9.235, -12.699], [-5.654, 11.174, -12.611], [-6.394, 5.288, -12.498], [-9.084, 9.291, -12.494], [-0.478, 3.442, -12.578], [-3.062, 7.315, -12.402], [-2.354, 9.659, -11.711], [0.382, 5.741, -11.734], [-8.331, 11.62, -11.727], [-8.943, 5.562, -11.68], [-3.0, 3.691, -11.487], [-5.788, 7.608, -11.476], [1.548, 3.746, -11.502], [-0.978, 7.701, -11.453], [-1.655, 1.77, -11.491], [-4.354, 5.713, -11.346], [-7.718, 3.603, -11.412], [-7.114, 9.72, -11.402], [0.581, 1.779, -11.057], [-5.51, 3.783, -10.733], [-8.262, 7.759, -10.654], [1.225, 7.952, -10.797], [-4.258, 1.905, -10.759], [-4.954, 9.88, -10.566], [-10.236, 3.924, -10.648], [-2.185, 6.002, -10.432], [2.23, 5.901, -10.28], [-6.817, 5.816, -10.324], [-9.616, 6.042, -9.686], [-2.455, 10.036, -9.595], [-5.888, 8.042, -8.793], [-2.068, 4.021, -8.75], [-9.88, 8.104, -8.426], [-2.047, 7.904, -8.482], [-6.046, 4.123, -8.311], [1.939, 7.875, -8.452], [-9.991, 4.03, -8.3], [-0.105, 4.019, -7.212], [-7.867, 8.079, -7.113], [-3.904, 4.026, -7.118], [-4.0, 7.923, -7.098], [3.937, 8.028, -7.077], [-0.044, 7.942, -7.067], [-8.016, 3.994, -6.936], [-0.021, 2.043, -5.707], [-0.021, 5.954, -5.672], [-7.977, 6.061, -5.657], [-7.982, 10.028, -5.657], [-3.998, 1.995, -5.699], [-3.998, 5.985, -5.652], [-4.014, 9.944, -5.658], [-6.004, 10.006, -4.245], [-10.006, 6.004, -4.245], [-6.004, 2.001, -4.245], [-6.004, 6.004, -4.245], [2.001, 6.004, -4.245], [-2.001, 2.001, -4.245], [-2.001, 6.004, -4.245], [-10.006, 4.002, -2.83], [-10.006, 8.005, -2.83], [-6.004, 4.002, -2.83], [-6.004, 8.005, -2.83], [2.001, 8.005, -2.83], [-2.001, 4.002, -2.83], [-2.001, 8.005, -2.83], [-4.002, 8.005, -1.415], [-8.005, 4.002, -1.415], [0.0, 8.005, -1.415], [-4.002, 4.002, -1.415], [-8.005, 8.005, -1.415], [4.002, 8.005, -1.415], [0.0, 4.002, -1.415], [-4.002, 10.006, 0.0], [-8.005, 6.004, 0.0], [-4.002, 2.001, 0.0], [-4.002, 6.004, 0.0], [-8.005, 10.006, 0.0], [0.0, 2.001, 0.0], [0.0, 6.004, 0.0], [-2.001, 6.004, 1.415], [-2.001, 10.006, 1.415], [2.001, 6.004, 1.415], [-2.001, 2.001, 1.415], [-6.004, 6.004, 1.415], [-6.004, 10.006, 1.415], [-10.006, 6.004, 1.415], [-2.001, 8.005, 2.83], [-6.004, 4.002, 2.83], [2.001, 8.005, 2.83], [-2.001, 4.002, 2.83], [-6.004, 8.005, 2.83], [-10.006, 4.002, 2.83], [-10.006, 8.005, 2.83], [0.0, 4.002, 4.245], [0.0, 8.005, 4.245], [-8.005, 8.005, 4.245], [4.002, 8.005, 4.245], [-4.002, 4.002, 4.245], [-4.002, 8.005, 4.245], [-8.005, 4.002, 4.245], [-0.023, 6.001, 5.644], [-4.016, 2.008, 5.661], [-7.987, 10.003, 5.644], [-0.034, 2.003, 5.645], [-3.983, 6.0, 5.645], [-3.982, 10.0, 5.676], [-8.001, 6.003, 5.629], [-10.014, 6.072, 7.028], [-5.99, 6.068, 7.045], [1.995, 5.933, 7.031], [-5.994, 9.927, 7.103], [-2.042, 2.093, 7.114], [-2.01, 5.996, 7.148], [-1.978, 9.928, 7.154], [1.81, 3.989, 8.446], [-9.971, 4.044, 8.448], [2.009, 7.997, 8.415], [-5.898, 7.957, 8.519], [-6.018, 4.055, 8.494], [-2.033, 7.949, 8.584], [-1.964, 4.026, 8.622], [-8.079, 7.995, 9.465], [-7.992, 11.999, 9.752], [-7.997, 4.058, 9.917], [0.024, 7.921, 9.803], [-4.008, 3.948, 9.813], [-8.045, 9.921, 10.908], [-8.188, 6.183, 11.227], [-4.0, 1.919, 11.189], [-3.763, 10.156, 11.403], [-0.222, 1.716, 11.563], [-4.031, 6.001, 11.725], [-0.086, 6.103, 11.778], [-6.0, 9.826, 12.155], [-6.379, 7.023, 12.804], [-10.039, 5.561, 12.899], [-2.356, 1.594, 13.046], [-2.028, 7.239, 13.08], [0.501, 3.615, 13.054], [-8.702, 3.457, 13.28], [-7.895, 9.374, 13.315], [-0.92, 9.238, 13.628], [1.849, 5.319, 13.818], [-7.426, 5.274, 13.96], [-6.859, 11.309, 13.974], [-4.334, 7.296, 13.972], [-1.664, 3.494, 14.061], [0.389, 7.245, 14.027], [-8.834, 7.213, 14.072], [-3.181, 5.209, 14.052], [-0.139, 1.235, 14.087], [-6.338, 3.148, 14.081], [-5.571, 9.162, 14.242], [-2.872, 8.761, 14.91], [-3.731, 2.797, 14.834], [-9.531, 4.904, 15.028], [3.059, 6.92, 14.968], [-0.123, 4.877, 15.052], [-6.203, 6.761, 15.235], [1.771, 8.792, 15.199], [1.192, 2.811, 15.183], [-1.586, 6.671, 15.238], [-5.0, 4.656, 15.272], [-4.168, 10.63, 15.401], [-7.484, 8.68, 15.414], [-0.449, 8.657, 15.99], [-3.781, 6.631, 16.126], [-1.004, 2.649, 16.08], [2.294, 4.697, 16.075], [-6.394, 10.672, 16.159], [-7.162, 4.616, 16.2], [-5.834, 2.607, 16.503], [0.246, 0.644, 16.484], [-5.141, 8.633, 16.654], [-2.435, 4.603, 16.358], [0.905, 6.686, 16.468], [-8.438, 6.673, 16.57], [-9.552, 4.702, 17.353], [-3.568, 2.677, 17.194], [3.144, 6.726, 17.278], [-6.227, 6.666, 17.48], [-2.887, 8.678, 17.279], [-0.203, 4.703, 17.306], [-8.234, 2.799, 17.673], [-2.201, 0.814, 17.52], [-7.575, 8.832, 17.672], [-4.852, 4.763, 17.549], [-1.527, 6.799, 17.524], [1.172, 2.808, 17.528], [-7.643, 5.188, 18.577], [-1.634, 3.199, 18.397], [-6.944, 11.225, 18.528], [-4.234, 7.192, 18.516], [-0.919, 9.188, 18.422], [1.762, 5.211, 18.438], [-6.247, 3.296, 18.725], [-0.25, 1.322, 18.692], [-5.609, 9.324, 18.849], [-2.898, 5.29, 18.656], [0.428, 7.309, 18.694], [-8.943, 7.306, 18.782], [-10.045, 5.348, 19.581], [-4.02, 3.351, 19.468], [2.643, 7.352, 19.503], [-6.718, 7.372, 19.608], [-3.338, 9.353, 19.543], [-0.696, 5.36, 19.458], [-8.705, 3.343, 20.077], [-2.711, 1.339, 19.947], [-8.017, 9.376, 20.056], [-5.376, 5.362, 19.936], [-2.019, 7.349, 19.966], [0.627, 3.354, 19.922], [-7.602, 5.321, 20.852], [-1.613, 3.297, 20.689], [-6.907, 11.302, 20.852], [-4.241, 7.31, 20.801], [-0.956, 9.316, 20.729], [1.742, 5.32, 20.73], [-6.286, 3.208, 21.026], [-0.284, 1.181, 20.994], [-5.575, 9.21, 21.137], [-2.931, 5.213, 20.988], [0.392, 7.206, 20.993], [-8.952, 7.207, 21.058], [-9.556, 4.807, 22.02], [-3.571, 2.829, 21.859], [3.119, 6.804, 21.941], [-6.187, 6.825, 21.964], [-2.877, 8.792, 21.989], [-0.242, 4.816, 21.81], [-4.2, 10.7, 22.317], [1.775, 8.679, 22.191], [-7.553, 8.706, 22.256], [-4.894, 4.732, 22.109], [-1.551, 6.707, 22.194], [1.075, 2.694, 22.136], [-7.093, 4.638, 23.011], [-1.16, 2.617, 22.9], [-6.458, 10.659, 23.116], [-3.805, 6.659, 23.036], [-0.431, 8.66, 22.934], [2.179, 4.625, 22.947]]}, "structure_relaxed_in_r2scan": {"lattice_angstrom": [[4.002, 8.005, 0.0], [-12.007, 4.002, 0.0], [-1.227, 3.54, 37.068]], "species": ["Ni", "Ni", "Ni", "Ni", "Ni", "Ni", "Si", "Si", "Si", "Si", "Si", "Si", "Ni", "Ni", "Ni", "Ni", "Ni", "Ni", "Ni", "Ni", "Ni", "Ni", "Ni", "Ni", "Si", "Si", "Si", "Si", "Si", "Si", "Ni", "Ni", "Ni", "Ni", "Be", "Ni", "Be", "Ni", "Be", "Be", "Be", "Be", "Te", "Te", "Te", "Te", "Te", "Te", "Te", "Be", "Be", "Be", "Be", "Be", "Be", "Be", "Te", "Te", "Te", "Te", "Te", "Te", "Te", "Be", "Be", "Be", "Be", "Be", "Be", "Be", "Te", "Te", "Te", "Te", "Te", "Te", "Te", "Be", "Be", "Be", "Be", "Be", "Be", "Be", "Te", "Te", "Te", "Te", "Te", "Te", "Te", "Be", "Be", "Be", "Be", "Be", "Be", "Be", "Te", "Te", "Te", "Te", "Te", "Te", "Te", "Be", "Be", "Be", "Be", "Be", "Be", "Be", "Te", "Te", "Te", "Te", "Te", "Te", "Te", "Be", "Be", "Be", "Be", "Be", "Be", "Be", "Te", "Te", "Te", "Te", "Te", "Te", "Te", "Be", "Be", "Be", "Be", "Be", "Te", "Te", "Te", "Te", "Te", "Te", "Te", "Be", "Ni", "Be", "Ni", "Ni", "Ni", "Ni", "Ni", "Si", "Si", "Si", "Si", "Si", "Si", "Ni", "Ni", "Ni", "Ni", "Ni", "Ni", "Ni", "Ni", "Ni", "Ni", "Ni", "Ni", "Si", "Si", "Si", "Si", "Si", "Si", "Ni", "Ni", "Ni", "Ni", "Ni", "Ni", "Ni", "Ni", "Ni", "Ni", "Ni", "Ni", "Si", "Si", "Si", "Si", "Si", "Si", "Ni", "Ni", "Ni", "Ni", "Ni", "Ni", "Ni", "Ni", "Ni", "Ni", "Ni", "Ni", "Si", "Si", "Si", "Si", "Si", "Si", "Ni", "Ni", "Ni", "Ni", "Ni", "Ni", "Ni", "Ni", "Ni", "Ni", "Ni", "Ni", "Si", "Si", "Si", "Si", "Si", "Si", "Ni", "Ni", "Ni", "Ni", "Ni", "Ni", "Ni", "Ni", "Ni", "Ni", "Ni", "Ni", "Si", "Si", "Si", "Si", "Si", "Si", "Ni", "Ni", "Ni", "Ni", "Ni", "Ni"], "cartesian_positions_angstrom": [[-0.565, 7.1, -13.651], [-7.195, 3.129, -13.618], [-1.121, 1.166, -13.645], [-3.886, 5.136, -13.52], [-9.918, 7.106, -13.629], [-6.638, 9.084, -13.562], [-10.858, 5.012, -13.037], [-4.908, 3.132, -12.846], [1.735, 7.161, -12.965], [-7.669, 7.139, -12.846], [-4.355, 9.124, -12.781], [-1.708, 5.295, -12.688], [0.438, 9.229, -12.679], [-5.642, 11.148, -12.605], [-6.37, 5.272, -12.505], [-9.072, 9.266, -12.495], [-0.467, 3.427, -12.576], [-3.056, 7.292, -12.401], [-2.325, 9.65, -11.727], [0.397, 5.723, -11.732], [-8.326, 11.619, -11.742], [-8.937, 5.554, -11.666], [-3.005, 3.705, -11.466], [-5.768, 7.595, -11.463], [1.546, 3.731, -11.476], [-0.981, 7.711, -11.422], [-1.656, 1.774, -11.451], [-4.342, 5.726, -11.304], [-7.714, 3.6, -11.396], [-7.132, 9.746, -11.343], [0.578, 1.767, -11.04], [-5.506, 3.793, -10.738], [-8.228, 7.766, -10.658], [1.241, 7.913, -10.804], [-4.251, 1.915, -10.751], [-4.925, 9.824, -10.624], [-10.206, 3.894, -10.619], [-2.162, 5.996, -10.409], [2.272, 5.903, -10.319], [-6.868, 5.794, -10.37], [-9.642, 6.077, -9.687], [-2.447, 10.045, -9.62], [-5.887, 8.051, -8.803], [-2.075, 4.0, -8.755], [-9.878, 8.141, -8.426], [-2.042, 7.913, -8.487], [-6.054, 4.134, -8.316], [1.927, 7.925, -8.445], [-10.031, 4.104, -8.271], [-0.11, 4.032, -7.2], [-7.861, 8.093, -7.111], [-3.912, 4.022, -7.117], [-3.99, 7.914, -7.104], [3.922, 8.054, -7.054], [-0.053, 7.956, -7.06], [-8.037, 4.004, -6.941], [-0.033, 2.062, -5.698], [-0.025, 5.967, -5.674], [-7.974, 6.07, -5.658], [-7.982, 10.04, -5.655], [-4.003, 1.999, -5.696], [-4.0, 5.982, -5.656], [-4.018, 9.948, -5.67], [-6.004, 10.006, -4.245], [-10.006, 6.004, -4.245], [-6.004, 2.001, -4.245], [-6.004, 6.004, -4.245], [2.001, 6.004, -4.245], [-2.001, 2.001, -4.245], [-2.001, 6.004, -4.245], [-10.006, 4.002, -2.83], [-10.006, 8.005, -2.83], [-6.004, 4.002, -2.83], [-6.004, 8.005, -2.83], [2.001, 8.005, -2.83], [-2.001, 4.002, -2.83], [-2.001, 8.005, -2.83], [-4.002, 8.005, -1.415], [-8.005, 4.002, -1.415], [0.0, 8.005, -1.415], [-4.002, 4.002, -1.415], [-8.005, 8.005, -1.415], [4.002, 8.005, -1.415], [0.0, 4.002, -1.415], [-4.002, 10.006, 0.0], [-8.005, 6.004, 0.0], [-4.002, 2.001, 0.0], [-4.002, 6.004, 0.0], [-8.005, 10.006, 0.0], [0.0, 2.001, 0.0], [0.0, 6.004, 0.0], [-2.001, 6.004, 1.415], [-2.001, 10.006, 1.415], [2.001, 6.004, 1.415], [-2.001, 2.001, 1.415], [-6.004, 6.004, 1.415], [-6.004, 10.006, 1.415], [-10.006, 6.004, 1.415], [-2.001, 8.005, 2.83], [-6.004, 4.002, 2.83], [2.001, 8.005, 2.83], [-2.001, 4.002, 2.83], [-6.004, 8.005, 2.83], [-10.006, 4.002, 2.83], [-10.006, 8.005, 2.83], [0.0, 4.002, 4.245], [0.0, 8.005, 4.245], [-8.005, 8.005, 4.245], [4.002, 8.005, 4.245], [-4.002, 4.002, 4.245], [-4.002, 8.005, 4.245], [-8.005, 4.002, 4.245], [-0.021, 6.0, 5.648], [-4.01, 2.006, 5.666], [-7.991, 10.006, 5.647], [-0.032, 2.004, 5.648], [-3.982, 6.001, 5.647], [-3.983, 10.0, 5.683], [-8.0, 6.002, 5.633], [-10.016, 6.066, 7.023], [-5.988, 6.066, 7.037], [2.0, 5.935, 7.026], [-5.998, 9.936, 7.094], [-2.032, 2.082, 7.108], [-2.007, 5.995, 7.136], [-1.974, 9.934, 7.138], [1.828, 3.99, 8.439], [-9.974, 4.047, 8.451], [2.018, 7.994, 8.431], [-5.91, 7.968, 8.502], [-6.0, 4.053, 8.486], [-2.024, 7.951, 8.577], [-1.962, 4.019, 8.608], [-8.077, 7.98, 9.5], [-7.98, 11.992, 9.775], [-7.989, 4.071, 9.883], [0.036, 7.945, 9.793], [-3.999, 3.978, 9.82], [-8.047, 9.91, 10.932], [-8.232, 6.164, 11.204], [-4.047, 1.921, 11.205], [-3.788, 10.218, 11.409], [-0.261, 1.74, 11.548], [-3.951, 6.006, 11.701], [-0.039, 6.089, 11.775], [-6.003, 9.842, 12.173], [-6.393, 6.989, 12.777], [-10.039, 5.553, 12.918], [-2.403, 1.552, 13.05], [-2.014, 7.225, 13.087], [0.528, 3.622, 13.053], [-8.726, 3.407, 13.372], [-7.895, 9.402, 13.341], [-0.92, 9.244, 13.645], [1.843, 5.364, 13.793], [-7.465, 5.281, 13.933], [-6.915, 11.378, 13.95], [-4.314, 7.298, 13.932], [-1.675, 3.496, 13.986], [0.375, 7.229, 14.036], [-8.82, 7.231, 14.061], [-3.156, 5.21, 14.09], [-0.173, 1.289, 14.058], [-6.346, 3.144, 14.099], [-5.573, 9.132, 14.232], [-2.863, 8.74, 14.924], [-3.734, 2.809, 14.845], [-9.538, 4.925, 15.054], [3.044, 6.944, 14.974], [-0.134, 4.864, 15.045], [-6.203, 6.782, 15.199], [1.753, 8.782, 15.214], [1.194, 2.808, 15.181], [-1.579, 6.647, 15.245], [-5.002, 4.654, 15.275], [-4.143, 10.57, 15.439], [-7.477, 8.658, 15.431], [-0.473, 8.657, 15.963], [-3.804, 6.627, 16.1], [-1.038, 2.659, 16.033], [2.29, 4.709, 16.027], [-6.401, 10.687, 16.091], [-7.17, 4.621, 16.154], [-5.839, 2.614, 16.539], [0.24, 0.663, 16.517], [-5.161, 8.643, 16.679], [-2.442, 4.617, 16.423], [0.895, 6.687, 16.5], [-8.436, 6.689, 16.607], [-9.53, 4.678, 17.337], [-3.535, 2.649, 17.178], [3.167, 6.709, 17.253], [-6.199, 6.617, 17.442], [-2.878, 8.662, 17.279], [-0.183, 4.681, 17.287], [-8.243, 2.792, 17.692], [-2.194, 0.804, 17.529], [-7.576, 8.833, 17.668], [-4.845, 4.742, 17.552], [-1.528, 6.804, 17.529], [1.163, 2.804, 17.524], [-7.636, 5.191, 18.562], [-1.608, 3.208, 18.388], [-6.923, 11.219, 18.503], [-4.234, 7.205, 18.506], [-0.898, 9.198, 18.411], [1.77, 5.225, 18.42], [-6.259, 3.324, 18.748], [-0.262, 1.347, 18.719], [-5.62, 9.334, 18.868], [-2.915, 5.322, 18.694], [0.414, 7.337, 18.72], [-8.967, 7.34, 18.799], [-10.036, 5.346, 19.534], [-3.998, 3.339, 19.431], [2.664, 7.347, 19.462], [-6.71, 7.356, 19.556], [-3.316, 9.348, 19.528], [-0.681, 5.355, 19.424], [-8.705, 3.335, 20.11], [-2.694, 1.327, 19.994], [-7.991, 9.366, 20.08], [-5.355, 5.349, 19.975], [-2.0, 7.344, 20.003], [0.646, 3.356, 19.95], [-7.616, 5.336, 20.824], [-1.63, 3.326, 20.668], [-6.936, 11.334, 20.814], [-4.256, 7.327, 20.78], [-0.973, 9.345, 20.702], [1.733, 5.336, 20.712], [-6.295, 3.21, 21.041], [-0.27, 1.192, 21.006], [-5.566, 9.206, 21.135], [-2.928, 5.216, 21.014], [0.409, 7.203, 21.007], [-8.938, 7.209, 21.062], [-9.576, 4.804, 21.995], [-3.582, 2.818, 21.852], [3.114, 6.795, 21.919], [-6.2, 6.815, 21.948], [-2.878, 8.774, 21.985], [-0.249, 4.816, 21.808], [-4.19, 10.661, 22.334], [1.799, 8.645, 22.218], [-7.543, 8.681, 22.265], [-4.881, 4.701, 22.136], [-1.538, 6.68, 22.218], [1.091, 2.675, 22.154], [-7.114, 4.636, 22.975], [-1.174, 2.624, 22.858], [-6.477, 10.666, 23.057], [-3.828, 6.659, 23.002], [-0.445, 8.666, 22.894], [2.168, 4.629, 22.925]]}}, {"contact_face": "(101)", "contact_strains_percent": [6.4, -5.0], "area_angstrom2": 96.1, "formula": "Be48Ni84Si41Te54", "electron_barrier_eV": 2.37, "hole_barrier_eV": 0.04, "interface_energy_J_per_m2": 1.74, "k_mesh": [4, 4, 1], "largest_force_eV_per_angstrom": 0.059, "relaxation_settled": true, "thickest_mixed_layer_angstrom": 0.2, "contact_atoms": 125, "contact_atoms_over_3.6_angstrom_from_the_semiconductors": 87, "structure_from_the_learned_potential": {"lattice_angstrom": [[4.002, 8.005, 0.0], [-8.005, 8.005, 0.0], [-1.678, 4.915, 39.213]], "species": ["Ni", "Ni", "Ni", "Si", "Si", "Si", "Ni", "Ni", "Ni", "Ni", "Ni", "Ni", "Ni", "Ni", "Ni", "Si", "Si", "Si", "Si", "Si", "Si", "Ni", "Ni", "Ni", "Ni", "Ni", "Ni", "Ni", "Si", "Ni", "Ni", "Si", "Si", "Ni", "Ni", "Ni", "Be", "Be", "Te", "Te", "Te", "Te", "Te", "Te", "Be", "Be", "Be", "Be", "Te", "Te", "Te", "Te", "Te", "Te", "Be", "Be", "Be", "Be", "Be", "Be", "Te", "Te", "Te", "Te", "Te", "Te", "Be", "Be", "Be", "Be", "Be", "Be", "Te", "Te", "Te", "Te", "Te", "Te", "Be", "Be", "Be", "Be", "Be", "Be", "Te", "Te", "Te", "Te", "Te", "Te", "Be", "Be", "Be", "Be", "Be", "Be", "Te", "Te", "Te", "Te", "Te", "Te", "Be", "Be", "Be", "Be", "Be", "Be", "Te", "Te", "Te", "Te", "Te", "Te", "Be", "Be", "Be", "Be", "Be", "Be", "Te", "Te", "Te", "Te", "Te", "Te", "Be", "Be", "Be", "Be", "Te", "Te", "Te", "Te", "Te", "Te", "Be", "Ni", "Si", "Be", "Si", "Ni", "Ni", "Ni", "Ni", "Ni", "Ni", "Ni", "Ni", "Si", "Si", "Si", "Ni", "Ni", "Ni", "Ni", "Ni", "Si", "Si", "Ni", "Si", "Ni", "Ni", "Ni", "Ni", "Ni", "Ni", "Ni", "Ni", "Ni", "Si", "Si", "Si", "Si", "Si", "Si", "Ni", "Ni", "Ni", "Ni", "Ni", "Ni", "Ni", "Ni", "Ni", "Si", "Si", "Si", "Ni", "Ni", "Ni", "Ni", "Ni", "Ni", "Si", "Si", "Si", "Ni", "Ni", "Ni", "Ni", "Ni", "Ni", "Ni", "Ni", "Ni", "Si", "Si", "Si", "Si", "Si", "Si", "Ni", "Ni", "Ni", "Ni", "Ni", "Ni", "Ni", "Ni", "Ni", "Si", "Si", "Si", "Ni", "Ni", "Ni"], "cartesian_positions_angstrom": [[-5.77, 11.455, -16.266], [-3.017, 8.763, -16.257], [-0.413, 6.119, -16.159], [-4.227, 15.035, -16.048], [1.118, 9.68, -15.873], [-1.568, 12.324, -15.889], [-5.833, 6.529, -15.819], [-5.575, 9.042, -15.796], [-0.577, 1.257, -15.761], [-3.016, 6.364, -15.695], [-3.277, 3.886, -15.619], [-0.325, 3.723, -15.657], [-3.867, 12.864, -15.476], [1.538, 7.477, -15.362], [-1.14, 10.137, -15.334], [-3.919, 10.518, -15.132], [-1.281, 7.848, -14.886], [1.461, 5.149, -14.914], [1.008, 2.355, -14.409], [-4.45, 7.632, -14.346], [-1.716, 4.991, -14.295], [-7.098, 7.967, -14.231], [-1.938, 2.716, -13.905], [-4.536, 5.27, -13.808], [-2.442, 11.604, -13.725], [-5.193, 11.764, -13.692], [0.026, 6.452, -13.655], [-2.745, 9.195, -13.662], [-2.756, 13.794, -13.657], [0.43, 8.869, -13.603], [3.051, 6.32, -13.634], [2.713, 8.537, -13.632], [-0.226, 11.044, -13.398], [-2.583, 6.792, -13.279], [-5.328, 9.366, -13.254], [0.144, 4.062, -13.147], [-7.113, 8.388, -12.124], [-3.976, 8.175, -12.048], [-3.868, 10.628, -11.697], [-0.555, 2.243, -11.595], [0.063, 5.873, -11.264], [-0.303, 9.734, -11.198], [-3.966, 5.936, -11.239], [-3.949, 14.344, -11.123], [1.726, 10.037, -9.861], [-1.93, 5.936, -9.806], [2.0, 6.03, -9.738], [-5.969, 5.994, -9.61], [-5.986, 11.966, -8.56], [-1.997, 7.984, -8.542], [-5.963, 8.123, -8.541], [-1.996, 11.906, -8.51], [1.996, 8.065, -8.442], [-2.031, 3.963, -8.422], [-4.005, 12.025, -7.122], [0.075, 3.997, -7.106], [-7.914, 8.016, -7.089], [-3.998, 7.996, -7.112], [-0.068, 7.984, -7.076], [-0.079, 12.022, -7.05], [0.012, 2.007, -5.651], [0.001, 5.991, -5.652], [-0.011, 9.996, -5.643], [-4.005, 6.013, -5.641], [-3.999, 10.01, -5.662], [-4.001, 14.016, -5.659], [-2.001, 14.008, -4.245], [-6.004, 10.006, -4.245], [2.001, 6.004, -4.245], [-2.001, 2.001, -4.245], [-2.001, 6.004, -4.245], [-2.001, 10.006, -4.245], [-6.004, 8.005, -2.83], [-6.004, 12.007, -2.83], [2.001, 8.005, -2.83], [-2.001, 4.002, -2.83], [-2.001, 8.005, -2.83], [-2.001, 12.007, -2.83], [-4.002, 4.002, -1.415], [-4.002, 8.005, -1.415], [-4.002, 12.007, -1.415], [0.0, 0.0, -1.415], [0.0, 4.002, -1.415], [0.0, 8.005, -1.415], [-4.002, 6.004, 0.0], [-4.002, 10.006, 0.0], [-4.002, 14.008, 0.0], [0.0, 2.001, 0.0], [0.0, 6.004, 0.0], [0.0, 10.006, 0.0], [-2.001, 2.001, 1.415], [-2.001, 6.004, 1.415], [-2.001, 10.006, 1.415], [-6.004, 6.004, 1.415], [-6.004, 10.006, 1.415], [2.001, 6.004, 1.415], [-2.001, 4.002, 2.83], [-2.001, 8.005, 2.83], [-2.001, 12.007, 2.83], [-6.004, 8.005, 2.83], [-6.004, 12.007, 2.83], [2.001, 8.005, 2.83], [0.0, 0.0, 4.245], [0.0, 4.002, 4.245], [0.0, 8.005, 4.245], [-4.002, 4.002, 4.245], [-4.002, 8.005, 4.245], [-4.002, 12.007, 4.245], [-0.036, 2.018, 5.652], [-0.026, 6.007, 5.679], [0.025, 9.999, 5.675], [-3.969, 5.992, 5.656], [-3.985, 10.007, 5.637], [-4.025, 14.0, 5.622], [-2.006, 13.967, 6.969], [-6.012, 10.111, 7.008], [-1.988, 9.929, 7.075], [1.998, 6.034, 7.103], [-2.007, 6.036, 7.197], [2.007, 9.972, 7.199], [-6.092, 8.003, 8.279], [1.94, 4.035, 8.47], [-1.959, 11.989, 8.45], [-1.946, 3.993, 8.642], [-1.961, 8.035, 8.593], [1.904, 7.97, 8.584], [-4.124, 8.069, 9.59], [-4.023, 12.052, 9.715], [-4.019, 15.85, 9.725], [-3.969, 4.087, 9.877], [-4.439, 10.043, 10.996], [-4.048, 6.235, 11.162], [-3.651, 13.916, 11.243], [-0.061, 1.757, 11.273], [0.152, 5.804, 11.457], [-0.112, 10.242, 11.64], [-1.737, 3.462, 11.693], [-6.2, 10.246, 12.969], [1.963, 4.547, 12.999], [-1.008, 7.143, 13.163], [-3.183, 9.797, 13.129], [-5.652, 5.899, 13.149], [-3.49, 7.435, 13.335], [-1.085, 4.796, 13.368], [-0.125, 0.494, 13.488], [-1.502, 11.206, 13.598], [-4.379, 13.934, 13.565], [0.736, 8.665, 13.586], [-2.877, 3.129, 13.65], [-5.871, 8.028, 13.838], [-3.319, 5.271, 13.895], [-0.596, 2.643, 13.926], [0.867, 6.221, 14.048], [-4.308, 11.491, 14.175], [-1.673, 8.781, 14.383], [0.992, 3.862, 14.958], [-4.365, 9.178, 15.015], [-2.711, 12.867, 14.974], [2.49, 7.468, 14.994], [-1.8, 6.48, 15.138], [-0.148, 10.116, 15.323], [-4.47, 6.745, 15.484], [-6.962, 9.496, 15.494], [-3.224, 15.03, 15.424], [2.112, 9.621, 15.503], [-0.547, 12.305, 15.576], [-1.693, 4.093, 15.609], [-5.101, 13.32, 15.844], [-2.512, 10.692, 15.898], [0.256, 7.891, 15.867], [0.094, 5.567, 16.143], [-5.239, 10.932, 16.194], [-2.713, 8.184, 16.314], [-3.075, 5.414, 16.937], [-5.771, 8.051, 16.881], [-0.388, 2.705, 16.904], [0.832, 11.027, 17.278], [-1.948, 13.681, 17.156], [3.454, 8.351, 17.152], [-4.046, 9.516, 17.581], [1.345, 4.174, 17.522], [-1.307, 6.837, 17.577], [-1.097, 9.333, 17.544], [-3.822, 11.998, 17.647], [1.561, 6.64, 17.611], [-1.448, 11.552, 17.819], [-4.115, 14.218, 17.804], [1.228, 8.848, 17.815], [-4.001, 7.1, 18.115], [-6.616, 9.766, 18.081], [-1.25, 4.432, 18.108], [-3.925, 4.774, 19.024], [-6.551, 7.429, 19.001], [-1.243, 2.09, 18.998], [-2.41, 8.345, 19.244], [-5.078, 10.995, 19.289], [0.27, 5.683, 19.267], [-2.733, 10.553, 19.467], [-5.408, 13.216, 19.479], [-0.111, 7.901, 19.481], [0.107, 10.372, 19.541], [-2.485, 13.029, 19.522], [2.872, 7.694, 19.501], [-4.628, 8.853, 19.926], [0.699, 3.498, 19.842], [-2.002, 6.174, 19.872], [-4.787, 6.485, 20.243], [-7.41, 9.15, 20.193], [-2.135, 3.809, 20.195], [-1.276, 11.639, 20.926], [-3.868, 14.305, 20.86], [1.444, 8.995, 20.844], [-1.428, 9.292, 21.215], [-4.006, 11.929, 21.187], [1.31, 6.653, 21.15], [-6.154, 7.766, 21.597], [-0.824, 2.436, 21.504], [-3.523, 5.085, 21.563], [-3.284, 7.569, 21.63], [-5.951, 10.24, 21.626], [-0.567, 4.919, 21.543], [-3.64, 9.774, 21.902], [1.774, 4.47, 21.737], [-0.948, 7.13, 21.772], [-2.119, 13.357, 22.141], [3.262, 8.035, 22.02], [0.528, 10.675, 22.084]]}, "structure_relaxed_in_r2scan": {"lattice_angstrom": [[4.002, 8.005, 0.0], [-8.005, 8.005, 0.0], [-1.601, 4.825, 39.233]], "species": ["Ni", "Ni", "Ni", "Si", "Si", "Si", "Ni", "Ni", "Ni", "Ni", "Ni", "Ni", "Ni", "Ni", "Ni", "Si", "Si", "Si", "Si", "Si", "Si", "Ni", "Ni", "Ni", "Ni", "Ni", "Ni", "Ni", "Si", "Ni", "Ni", "Si", "Si", "Ni", "Ni", "Ni", "Be", "Be", "Te", "Te", "Te", "Te", "Te", "Te", "Be", "Be", "Be", "Be", "Te", "Te", "Te", "Te", "Te", "Te", "Be", "Be", "Be", "Be", "Be", "Be", "Te", "Te", "Te", "Te", "Te", "Te", "Be", "Be", "Be", "Be", "Be", "Be", "Te", "Te", "Te", "Te", "Te", "Te", "Be", "Be", "Be", "Be", "Be", "Be", "Te", "Te", "Te", "Te", "Te", "Te", "Be", "Be", "Be", "Be", "Be", "Be", "Te", "Te", "Te", "Te", "Te", "Te", "Be", "Be", "Be", "Be", "Be", "Be", "Te", "Te", "Te", "Te", "Te", "Te", "Be", "Be", "Be", "Be", "Be", "Be", "Te", "Te", "Te", "Te", "Te", "Te", "Be", "Be", "Be", "Be", "Te", "Te", "Te", "Te", "Te", "Te", "Be", "Ni", "Si", "Be", "Si", "Ni", "Ni", "Ni", "Ni", "Ni", "Ni", "Ni", "Ni", "Si", "Si", "Si", "Ni", "Ni", "Ni", "Ni", "Ni", "Si", "Si", "Ni", "Si", "Ni", "Ni", "Ni", "Ni", "Ni", "Ni", "Ni", "Ni", "Ni", "Si", "Si", "Si", "Si", "Si", "Si", "Ni", "Ni", "Ni", "Ni", "Ni", "Ni", "Ni", "Ni", "Ni", "Si", "Si", "Si", "Ni", "Ni", "Ni", "Ni", "Ni", "Ni", "Si", "Si", "Si", "Ni", "Ni", "Ni", "Ni", "Ni", "Ni", "Ni", "Ni", "Ni", "Si", "Si", "Si", "Si", "Si", "Si", "Ni", "Ni", "Ni", "Ni", "Ni", "Ni", "Ni", "Ni", "Ni", "Si", "Si", "Si", "Ni", "Ni", "Ni"], "cartesian_positions_angstrom": [[-5.748, 11.478, -16.238], [-3.012, 8.796, -16.258], [-0.433, 6.136, -16.152], [-4.284, 15.042, -16.06], [1.067, 9.683, -15.911], [-1.594, 12.325, -15.928], [-5.867, 6.528, -15.825], [-5.54, 9.065, -15.784], [-0.634, 1.256, -15.756], [-3.024, 6.409, -15.694], [-3.304, 3.896, -15.661], [-0.312, 3.759, -15.664], [-3.836, 12.897, -15.437], [1.519, 7.506, -15.326], [-1.116, 10.162, -15.3], [-3.91, 10.555, -15.116], [-1.279, 7.875, -14.906], [1.456, 5.175, -14.914], [0.98, 2.35, -14.436], [-4.53, 7.606, -14.303], [-1.782, 4.968, -14.281], [-7.115, 7.963, -14.242], [-1.947, 2.689, -13.963], [-4.525, 5.248, -13.838], [-2.407, 11.608, -13.719], [-5.234, 11.77, -13.688], [-0.041, 6.414, -13.66], [-2.792, 9.2, -13.69], [-2.744, 13.786, -13.61], [0.405, 8.855, -13.58], [3.066, 6.316, -13.637], [2.692, 8.523, -13.583], [-0.197, 11.039, -13.349], [-2.613, 6.808, -13.3], [-5.356, 9.382, -13.26], [0.114, 4.054, -13.149], [-7.094, 8.402, -12.11], [-4.012, 8.209, -12.034], [-3.875, 10.651, -11.71], [-0.558, 2.24, -11.567], [0.082, 5.865, -11.265], [-0.302, 9.745, -11.147], [-3.91, 5.984, -11.226], [-3.907, 14.362, -11.127], [1.729, 10.026, -9.825], [-1.896, 5.927, -9.789], [2.003, 6.028, -9.75], [-5.938, 5.98, -9.612], [-5.978, 11.962, -8.574], [-1.988, 7.971, -8.514], [-5.962, 8.096, -8.52], [-1.979, 11.915, -8.497], [2.008, 8.045, -8.442], [-2.014, 3.959, -8.41], [-4.002, 12.013, -7.116], [0.08, 3.992, -7.092], [-7.913, 8.004, -7.073], [-3.999, 7.983, -7.095], [-0.049, 7.98, -7.061], [-0.053, 12.012, -7.035], [0.018, 2.0, -5.658], [0.007, 5.985, -5.655], [-0.007, 9.992, -5.648], [-4.003, 6.006, -5.64], [-3.999, 10.005, -5.674], [-4.0, 14.007, -5.664], [-2.001, 14.008, -4.245], [-6.004, 10.006, -4.245], [2.001, 6.004, -4.245], [-2.001, 2.001, -4.245], [-2.001, 6.004, -4.245], [-2.001, 10.006, -4.245], [-6.004, 8.005, -2.83], [-6.004, 12.007, -2.83], [2.001, 8.005, -2.83], [-2.001, 4.002, -2.83], [-2.001, 8.005, -2.83], [-2.001, 12.007, -2.83], [-4.002, 4.002, -1.415], [-4.002, 8.005, -1.415], [-4.002, 12.007, -1.415], [0.0, 0.0, -1.415], [0.0, 4.002, -1.415], [0.0, 8.005, -1.415], [-4.002, 6.004, 0.0], [-4.002, 10.006, 0.0], [-4.002, 14.008, 0.0], [0.0, 2.001, 0.0], [0.0, 6.004, 0.0], [0.0, 10.006, 0.0], [-2.001, 2.001, 1.415], [-2.001, 6.004, 1.415], [-2.001, 10.006, 1.415], [-6.004, 6.004, 1.415], [-6.004, 10.006, 1.415], [2.001, 6.004, 1.415], [-2.001, 4.002, 2.83], [-2.001, 8.005, 2.83], [-2.001, 12.007, 2.83], [-6.004, 8.005, 2.83], [-6.004, 12.007, 2.83], [2.001, 8.005, 2.83], [0.0, 0.0, 4.245], [0.0, 4.002, 4.245], [0.0, 8.005, 4.245], [-4.002, 4.002, 4.245], [-4.002, 8.005, 4.245], [-4.002, 12.007, 4.245], [-0.038, 2.028, 5.662], [-0.023, 6.01, 5.691], [0.032, 9.999, 5.693], [-3.963, 5.987, 5.665], [-3.983, 10.008, 5.636], [-4.022, 13.999, 5.622], [-2.006, 13.964, 6.963], [-6.006, 10.113, 6.993], [-1.993, 9.923, 7.066], [2.006, 6.035, 7.086], [-2.003, 6.051, 7.191], [2.018, 9.966, 7.206], [-6.081, 8.008, 8.254], [1.946, 4.045, 8.46], [-1.967, 11.979, 8.434], [-1.962, 4.009, 8.695], [-1.962, 8.037, 8.596], [1.928, 7.962, 8.584], [-4.14, 8.079, 9.583], [-4.008, 12.054, 9.71], [-3.978, 15.848, 9.709], [-4.022, 4.098, 9.884], [-4.45, 10.05, 10.974], [-4.086, 6.262, 11.153], [-3.616, 13.921, 11.22], [-0.083, 1.737, 11.263], [0.204, 5.825, 11.456], [-0.16, 10.272, 11.652], [-1.702, 3.537, 11.584], [-6.226, 10.277, 12.964], [1.945, 4.573, 12.996], [-1.027, 7.182, 13.171], [-3.217, 9.826, 13.113], [-5.704, 5.948, 13.121], [-3.511, 7.416, 13.323], [-1.162, 4.856, 13.302], [-0.134, 0.564, 13.506], [-1.559, 11.244, 13.587], [-4.388, 13.951, 13.528], [0.698, 8.67, 13.552], [-2.873, 3.142, 13.6], [-5.871, 8.077, 13.812], [-3.36, 5.27, 13.927], [-0.586, 2.72, 13.888], [0.81, 6.243, 14.036], [-4.314, 11.525, 14.16], [-1.729, 8.803, 14.384], [1.01, 3.896, 14.954], [-4.347, 9.194, 15.009], [-2.732, 12.897, 14.973], [2.474, 7.48, 14.936], [-1.801, 6.495, 15.129], [-0.15, 10.13, 15.233], [-4.446, 6.785, 15.511], [-6.915, 9.552, 15.525], [-3.198, 15.07, 15.37], [2.14, 9.636, 15.441], [-0.57, 12.314, 15.566], [-1.646, 4.119, 15.579], [-5.071, 13.386, 15.88], [-2.512, 10.732, 15.925], [0.275, 7.927, 15.882], [0.112, 5.607, 16.134], [-5.188, 10.993, 16.163], [-2.694, 8.211, 16.325], [-3.099, 5.408, 16.914], [-5.831, 8.031, 16.913], [-0.438, 2.676, 16.904], [0.823, 10.998, 17.214], [-1.983, 13.671, 17.137], [3.428, 8.299, 17.098], [-4.114, 9.505, 17.548], [1.298, 4.139, 17.498], [-1.341, 6.82, 17.564], [-1.077, 9.347, 17.54], [-3.82, 12.009, 17.668], [1.55, 6.638, 17.631], [-1.428, 11.561, 17.846], [-4.116, 14.214, 17.87], [1.241, 8.849, 17.833], [-4.024, 7.106, 18.098], [-6.673, 9.755, 18.104], [-1.287, 4.432, 18.082], [-3.852, 4.771, 19.004], [-6.519, 7.415, 19.03], [-1.212, 2.073, 18.987], [-2.4, 8.341, 19.172], [-5.094, 10.974, 19.241], [0.248, 5.658, 19.225], [-2.724, 10.536, 19.434], [-5.416, 13.184, 19.473], [-0.087, 7.886, 19.444], [0.186, 10.391, 19.561], [-2.4, 13.034, 19.556], [2.911, 7.696, 19.528], [-4.581, 8.864, 19.961], [0.715, 3.514, 19.91], [-1.962, 6.214, 19.939], [-4.706, 6.496, 20.22], [-7.382, 9.158, 20.204], [-2.056, 3.835, 20.177], [-1.306, 11.55, 20.955], [-3.9, 14.233, 20.879], [1.391, 8.919, 20.881], [-1.433, 9.207, 21.164], [-4.01, 11.862, 21.158], [1.288, 6.577, 21.108], [-6.188, 7.699, 21.571], [-0.888, 2.372, 21.497], [-3.553, 5.011, 21.548], [-3.276, 7.532, 21.68], [-5.921, 10.197, 21.647], [-0.557, 4.886, 21.61], [-3.6, 9.735, 21.941], [1.806, 4.428, 21.807], [-0.909, 7.093, 21.867], [-2.117, 13.302, 22.142], [3.252, 7.99, 22.032], [0.514, 10.624, 22.113]]}}], "notes_on_the_results": {"notes": ["in cells 1 and 4 the two interfaces together are rich in the semiconductor's anions, as the search could choose among a face's endings and add atoms; a real contact with fewer to draw on could have another barrier", "at hole barriers under 0.00 eV the Fermi level is inside r²SCAN's own valence band, whose holes may hold the barrier up", "the search could add or remove atoms at the chemical potentials given, as if from a reservoir, and the interface energy includes what that gained; had the two crystals been their only source, with pure elements left over, the same cells would give 1.94 J/m², or less if those elements reacted in turn"]}, "run_times": ["structure search with the learned potential PET-MAD, 4 runs (219 to 267 atoms): 1,020 to 1,910 s each on 16 vCPUs (AMD EPYC).", "r²SCAN relaxation in our DFT code, 2 runs (255 to 267 atoms): 242 to 618 s each on 60 vCPUs (AMD EPYC, Intel Xeon).", "r²SCAN single point in our DFT code (267 atoms): 1,503 s on 60 vCPUs (Intel Xeon).", "r²SCAN relaxation in our DFT code, 2 runs (219 to 227 atoms): 400 to 433 s each on 16 vCPUs (AMD EPYC).", "r²SCAN single point in our DFT code, 3 runs (219 to 255 atoms): 143 to 351 s each on 60 vCPUs (Intel Xeon)."]}